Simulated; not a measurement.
{"series": "the Ga vacancy in a stack of Al₀.₅Ga₀.₅N on GaN(0001), by its depth at interface 1, the Ga face, (0001), of GaN under Al₀.₅Ga₀.₅N", "what_changes": "its depth, and with it the local bonds and strain, and the potential of any built-in field, which in a glass is an accident of this small cell", "about": "These values are gathered from the members' own records, and the series may have further members that aren't given here. A pair of members is compared in the methods that have both. The methods disagree on it if two put it in opposite orders, each by more than any stated margin, and it's otherwise too close to tell if one is within that margin. Signs are counted likewise. A percentage is null where the mean size is within the margin. Agreement between methods doesn't show that they're right.", "quantities": [{"quantity": "the level +4/+3, in eV over the valence edge of GaN", "methods_and_checks": ["Plane-wave PAW DFT, with waves that fade out about a cutoff of 510 eV and end at 561, the one k-point (¼, ¼, ¼) and 0.01 eV of Gaussian smearing. The meta-GGA r²SCAN and the screened hybrid HSE06 each relaxed all the atoms, at a fixed lattice. Each cell is a periodic stack of 200 to 350 atoms or so, and a charge's images are corrected for in a model of layered dielectrics. Each charge has the lowest form that a search found near that site with the charge kept at the defect. Where a level lies outside the stack's gap, one of its charges is only metastable, and may lie several eV over a form that gives its carrier to the bands. A layer's band edges are calculated apart, in the same functional on a k-mesh, and lined up by the potential at its inner atoms. They are the bulk material's, and lack a thin layer's confinement, though a monolayer's are those of the lone sheet. A crystal's have r²SCAN's shift from spin–orbit coupling, which nothing else has, and a glass's lie in the tails of its bands. Against 10 measured levels of dangling bonds at Si and SiC under SiO₂, HSE06 was 0.58 eV off on average (28% of the gap). That failed our check, as it did no better between like cases than predicting no change. On Si its +1/0 levels were on average 0.31 eV too low (28%), and its 0/−1 levels 0.13 eV too high (12%). On SiC those of a C adatom over a second-layer C, which may not be the measured centre, were 2.01 eV too high (62%). Against 46 measured levels of main-group defects in bulk crystals, placed in the middle of such stacks' channels, HSE06 gave a value for 43, and was 0.13 eV off on average (7% of the gap). That missed our marks, but beat predicting no change between like cases. Against 24 measured levels of transition metals placed likewise, HSE06 was 0.18 eV off on average (13% of the gap). That passed our check. Against 7 measured valence offsets of heterojunctions, HSE06 was 0.12 eV off on average (23% of their size). That missed our marks, but beat predicting no change between like cases. HSE06's isotropic hyperfine couplings were a median of 22% from 9 measured ones. That missed our marks, but beat predicting no change between like cases."], "members": [{"member": "6.2 Å into the GaN from interface 1, the Ga face, (0001), of GaN under Al₀.₅Ga₀.₅N (at Ga89, which was bonded to four N)", "note": "In HSE06's charge +4, +3 and +2 a neighbouring N has moved into the vacant site and left its own, which makes another defect. So a level between such a charge and another joins two different defects. In charge +4 and +3 the atoms ended in different forms in HSE06 and r²SCAN, so part of their difference is one of structure. ", "HSE06": 0.18, "HISS": 0.54, "TASK": -0.4, "r²SCAN": -0.42}, {"member": "3.6 Å into the GaN from interface 1, the Ga face, (0001), of GaN under Al₀.₅Ga₀.₅N (at Ga126, which was bonded to four N)", "note": "In HSE06's charge +4, +3 and +2 a neighbouring N has moved into the vacant site and left its own, which makes another defect. So a level between such a charge and another joins two different defects. In HSE06 these atoms have left their sites in the clean stack, by up to 3.0 Å: in charge +4, N98. The energies and levels of such a charge include that rearrangement. In charge +4 and +3 the atoms ended in different forms in HSE06 and r²SCAN, so part of their difference is one of structure. ", "HSE06": 0.17, "HISS": 0.55, "TASK": -0.4, "r²SCAN": -0.42}, {"member": "4.1 Å into the Al₀.₅Ga₀.₅N from interface 1, the Ga face, (0001), of GaN under Al₀.₅Ga₀.₅N (at Ga224, which was bonded to four N)", "note": "In HSE06's charge +4, +3 and +2 a neighbouring N has moved into the vacant site and left its own, which makes another defect. So a level between such a charge and another joins two different defects. A cell of twice the area moves HSE06's energy of charge +4 by +0.16 eV, so the values aren't converged to better than that.", "HSE06": 0.05, "HISS": 0.5, "TASK": -0.52}, {"member": "6.0 Å into the Al₀.₅Ga₀.₅N from interface 2, the N face, (000-1), of GaN against Al₀.₅Ga₀.₅N (at Ga251, which was bonded to four N)", "note": "Its own record counts from the other face of GaN, whose edge differs by +0.25 eV in HSE06. In r²SCAN charge −3 lies 0.33 eV lower, by its relaxation alone, once the defect has moved to a site nearby, which isn't counted here. In HSE06's charge +4, +3 and +2 a neighbouring N has moved into the vacant site and left its own, which makes another defect. So a level between such a charge and another joins two different defects. In HSE06 these atoms have left their sites in the clean stack, by up to 3.0 Å: in charge +4, N227. The energies and levels of such a charge include that rearrangement. In charge +3 the atoms ended in different forms in HSE06 and r²SCAN, so part of their difference is one of structure. A cell of twice the area moves HSE06's energy of charge +4 by +0.16 eV, so the values aren't converged to better than that.", "HSE06": 0.07, "HISS": 0.52, "TASK": -0.5, "r²SCAN": -0.44}], "agreement": {"margin": 0.05, "HISS against HSE06": {"on_each_member's_sign": {"agree": 3, "disagree": 0, "too_close_to_tell": 1}, "on_each_pair's_order": {"agree": 0, "disagree": 0, "too_close_to_tell": 6}, "mean_difference": 0.41, "mean_absolute_difference_as_percent_of_the_mean_size": 348.9, "mean_absolute_difference_in_changes_between_members_as_percent_of_their_mean_size": 69.4}, "TASK against HSE06": {"on_each_member's_sign": {"agree": 0, "disagree": 3, "too_close_to_tell": 1}, "on_each_pair's_order": {"agree": 4, "disagree": 0, "too_close_to_tell": 2}, "mean_difference": -0.573, "mean_absolute_difference_as_percent_of_the_mean_size": 487.2, "mean_absolute_difference_in_changes_between_members_as_percent_of_their_mean_size": 6.1}, "r²SCAN against HSE06": {"on_each_member's_sign": {"agree": 0, "disagree": 3}, "on_each_pair's_order": {"agree": 0, "disagree": 0, "too_close_to_tell": 3}, "mean_difference": -0.567, "mean_absolute_difference_as_percent_of_the_mean_size": 404.8, "mean_absolute_difference_in_changes_between_members_as_percent_of_their_mean_size": 81.8}}}, {"quantity": "the level +3/+2, in eV over the valence edge of GaN", "methods_and_checks": ["Plane-wave PAW DFT, with waves that fade out about a cutoff of 510 eV and end at 561, the one k-point (¼, ¼, ¼) and 0.01 eV of Gaussian smearing. The meta-GGA r²SCAN and the screened hybrid HSE06 each relaxed all the atoms, at a fixed lattice. Each cell is a periodic stack of 200 to 350 atoms or so, and a charge's images are corrected for in a model of layered dielectrics. Each charge has the lowest form that a search found near that site with the charge kept at the defect. Where a level lies outside the stack's gap, one of its charges is only metastable, and may lie several eV over a form that gives its carrier to the bands. A layer's band edges are calculated apart, in the same functional on a k-mesh, and lined up by the potential at its inner atoms. They are the bulk material's, and lack a thin layer's confinement, though a monolayer's are those of the lone sheet. A crystal's have r²SCAN's shift from spin–orbit coupling, which nothing else has, and a glass's lie in the tails of its bands. Against 10 measured levels of dangling bonds at Si and SiC under SiO₂, HSE06 was 0.58 eV off on average (28% of the gap). That failed our check, as it did no better between like cases than predicting no change. On Si its +1/0 levels were on average 0.31 eV too low (28%), and its 0/−1 levels 0.13 eV too high (12%). On SiC those of a C adatom over a second-layer C, which may not be the measured centre, were 2.01 eV too high (62%). Against 46 measured levels of main-group defects in bulk crystals, placed in the middle of such stacks' channels, HSE06 gave a value for 43, and was 0.13 eV off on average (7% of the gap). That missed our marks, but beat predicting no change between like cases. Against 24 measured levels of transition metals placed likewise, HSE06 was 0.18 eV off on average (13% of the gap). That passed our check. Against 7 measured valence offsets of heterojunctions, HSE06 was 0.12 eV off on average (23% of their size). That missed our marks, but beat predicting no change between like cases. HSE06's isotropic hyperfine couplings were a median of 22% from 9 measured ones. That missed our marks, but beat predicting no change between like cases."], "members": [{"member": "6.2 Å into the GaN from interface 1, the Ga face, (0001), of GaN under Al₀.₅Ga₀.₅N (at Ga89, which was bonded to four N)", "note": "In HSE06 these two charges are never the lowest together. In HSE06's charge +4, +3 and +2 a neighbouring N has moved into the vacant site and left its own, which makes another defect. So a level between such a charge and another joins two different defects. In charge +4 and +3 the atoms ended in different forms in HSE06 and r²SCAN, so part of their difference is one of structure. ", "HSE06": 0.93, "HISS": 1.39, "TASK": 0.45, "r²SCAN": 0.35}, {"member": "3.6 Å into the GaN from interface 1, the Ga face, (0001), of GaN under Al₀.₅Ga₀.₅N (at Ga126, which was bonded to four N)", "note": "In HSE06 these two charges are never the lowest together. In HSE06's charge +4, +3 and +2 a neighbouring N has moved into the vacant site and left its own, which makes another defect. So a level between such a charge and another joins two different defects. In HSE06 these atoms have left their sites in the clean stack, by up to 3.0 Å: in charge +4, N98. The energies and levels of such a charge include that rearrangement. In charge +4 and +3 the atoms ended in different forms in HSE06 and r²SCAN, so part of their difference is one of structure. ", "HSE06": 0.92, "HISS": 1.4, "TASK": 0.45, "r²SCAN": 0.35}, {"member": "1.0 Å into the GaN from interface 1, the Ga face, (0001), of GaN under Al₀.₅Ga₀.₅N (at Ga153, which was bonded to four N)", "note": "In HSE06 these two charges are never the lowest together. In HSE06's charge +3 and +2 a neighbouring N has moved into the vacant site and left its own, which makes another defect. So a level between such a charge and another joins two different defects. In HSE06 these atoms have left their sites in the clean stack, by up to 3.0 Å: in charge +3, N142. The energies and levels of such a charge include that rearrangement.", "HSE06": 0.94, "HISS": 1.42, "TASK": 0.46, "r²SCAN": 0.34}, {"member": "1.6 Å into the Al₀.₅Ga₀.₅N from interface 1, the Ga face, (0001), of GaN under Al₀.₅Ga₀.₅N (at Ga187, which was bonded to four N)", "note": "In HSE06 these two charges are never the lowest together. In HSE06's charge +3 and +2 a neighbouring N has moved into the vacant site and left its own, which makes another defect. So a level between such a charge and another joins two different defects.", "HSE06": 0.94, "HISS": 1.28, "TASK": 0.36, "r²SCAN": 0.32}, {"member": "4.1 Å into the Al₀.₅Ga₀.₅N from interface 1, the Ga face, (0001), of GaN under Al₀.₅Ga₀.₅N (at Ga224, which was bonded to four N)", "note": "In HSE06 these two charges are never the lowest together. In HSE06's charge +4, +3 and +2 a neighbouring N has moved into the vacant site and left its own, which makes another defect. So a level between such a charge and another joins two different defects. A cell of twice the area moves HSE06's energy of charge +4 by +0.16 eV, so the values aren't converged to better than that.", "HSE06": 1.03, "HISS": 1.37, "TASK": 0.45, "r²SCAN": 0.4}, {"member": "6.0 Å into the Al₀.₅Ga₀.₅N from interface 2, the N face, (000-1), of GaN against Al₀.₅Ga₀.₅N (at Ga251, which was bonded to four N)", "note": "In HSE06 these two charges are never the lowest together. Its own record counts from the other face of GaN, whose edge differs by +0.25 eV in HSE06. In r²SCAN charge −3 lies 0.33 eV lower, by its relaxation alone, once the defect has moved to a site nearby, which isn't counted here. In HSE06's charge +4, +3 and +2 a neighbouring N has moved into the vacant site and left its own, which makes another defect. So a level between such a charge and another joins two different defects. In HSE06 these atoms have left their sites in the clean stack, by up to 3.0 Å: in charge +4, N227. The energies and levels of such a charge include that rearrangement. In charge +3 the atoms ended in different forms in HSE06 and r²SCAN, so part of their difference is one of structure. A cell of twice the area moves HSE06's energy of charge +4 by +0.16 eV, so the values aren't converged to better than that.", "HSE06": 1.08, "HISS": 1.42, "TASK": 0.49, "r²SCAN": 0.44}], "agreement": {"margin": 0.05, "HISS against HSE06": {"on_each_member's_sign": {"agree": 6, "disagree": 0}, "on_each_pair's_order": {"agree": 2, "disagree": 0, "too_close_to_tell": 13}, "mean_difference": 0.407, "mean_absolute_difference_as_percent_of_the_mean_size": 41.8, "mean_absolute_difference_in_changes_between_members_as_percent_of_their_mean_size": 112.7}, "TASK against HSE06": {"on_each_member's_sign": {"agree": 6, "disagree": 0}, "on_each_pair's_order": {"agree": 2, "disagree": 0, "too_close_to_tell": 13}, "mean_difference": -0.53, "mean_absolute_difference_as_percent_of_the_mean_size": 54.5, "mean_absolute_difference_in_changes_between_members_as_percent_of_their_mean_size": 90.9}, "r²SCAN against HSE06": {"on_each_member's_sign": {"agree": 6, "disagree": 0}, "on_each_pair's_order": {"agree": 6, "disagree": 0, "too_close_to_tell": 9}, "mean_difference": -0.607, "mean_absolute_difference_as_percent_of_the_mean_size": 62.3, "mean_absolute_difference_in_changes_between_members_as_percent_of_their_mean_size": 47.3}}}, {"quantity": "the level +3/0, in eV over the valence edge of GaN", "methods_and_checks": ["Plane-wave PAW DFT, with waves that fade out about a cutoff of 510 eV and end at 561, the one k-point (¼, ¼, ¼) and 0.01 eV of Gaussian smearing. The meta-GGA r²SCAN and the screened hybrid HSE06 each relaxed all the atoms, at a fixed lattice. Each cell is a periodic stack of 200 to 350 atoms or so, and a charge's images are corrected for in a model of layered dielectrics. Each charge has the lowest form that a search found near that site with the charge kept at the defect. Where a level lies outside the stack's gap, one of its charges is only metastable, and may lie several eV over a form that gives its carrier to the bands. A layer's band edges are calculated apart, in the same functional on a k-mesh, and lined up by the potential at its inner atoms. They are the bulk material's, and lack a thin layer's confinement, though a monolayer's are those of the lone sheet. A crystal's have r²SCAN's shift from spin–orbit coupling, which nothing else has, and a glass's lie in the tails of its bands. Against 10 measured levels of dangling bonds at Si and SiC under SiO₂, HSE06 was 0.58 eV off on average (28% of the gap). That failed our check, as it did no better between like cases than predicting no change. On Si its +1/0 levels were on average 0.31 eV too low (28%), and its 0/−1 levels 0.13 eV too high (12%). On SiC those of a C adatom over a second-layer C, which may not be the measured centre, were 2.01 eV too high (62%). Against 46 measured levels of main-group defects in bulk crystals, placed in the middle of such stacks' channels, HSE06 gave a value for 43, and was 0.13 eV off on average (7% of the gap). That missed our marks, but beat predicting no change between like cases. Against 24 measured levels of transition metals placed likewise, HSE06 was 0.18 eV off on average (13% of the gap). That passed our check. Against 7 measured valence offsets of heterojunctions, HSE06 was 0.12 eV off on average (23% of their size). That missed our marks, but beat predicting no change between like cases. HSE06's isotropic hyperfine couplings were a median of 22% from 9 measured ones. That missed our marks, but beat predicting no change between like cases."], "members": [{"member": "6.2 Å into the GaN from interface 1, the Ga face, (0001), of GaN under Al₀.₅Ga₀.₅N (at Ga89, which was bonded to four N)", "note": "In HSE06's charge +4, +3 and +2 a neighbouring N has moved into the vacant site and left its own, which makes another defect. So a level between such a charge and another joins two different defects. In charge +4 and +3 the atoms ended in different forms in HSE06 and r²SCAN, so part of their difference is one of structure. ", "HSE06": 0.87, "HISS": 1.01, "TASK": 0.07, "r²SCAN": 0.13}, {"member": "3.6 Å into the GaN from interface 1, the Ga face, (0001), of GaN under Al₀.₅Ga₀.₅N (at Ga126, which was bonded to four N)", "note": "In HSE06's charge +4, +3 and +2 a neighbouring N has moved into the vacant site and left its own, which makes another defect. So a level between such a charge and another joins two different defects. In HSE06 these atoms have left their sites in the clean stack, by up to 3.0 Å: in charge +4, N98. The energies and levels of such a charge include that rearrangement. In charge +4 and +3 the atoms ended in different forms in HSE06 and r²SCAN, so part of their difference is one of structure. ", "HSE06": 0.85, "HISS": 1.0, "TASK": 0.07, "r²SCAN": 0.11}, {"member": "1.0 Å into the GaN from interface 1, the Ga face, (0001), of GaN under Al₀.₅Ga₀.₅N (at Ga153, which was bonded to four N)", "note": "In HSE06's charge +3 and +2 a neighbouring N has moved into the vacant site and left its own, which makes another defect. So a level between such a charge and another joins two different defects. In HSE06 these atoms have left their sites in the clean stack, by up to 3.0 Å: in charge +3, N142. The energies and levels of such a charge include that rearrangement.", "HSE06": 0.82, "HISS": 0.98, "TASK": 0.03, "r²SCAN": 0.06}, {"member": "1.6 Å into the Al₀.₅Ga₀.₅N from interface 1, the Ga face, (0001), of GaN under Al₀.₅Ga₀.₅N (at Ga187, which was bonded to four N)", "note": "In HSE06's charge +3 and +2 a neighbouring N has moved into the vacant site and left its own, which makes another defect. So a level between such a charge and another joins two different defects.", "HSE06": 0.73, "HISS": 1.0, "TASK": -0.03, "r²SCAN": -0.03}, {"member": "4.1 Å into the Al₀.₅Ga₀.₅N from interface 1, the Ga face, (0001), of GaN under Al₀.₅Ga₀.₅N (at Ga224, which was bonded to four N)", "note": "In HSE06's charge +4, +3 and +2 a neighbouring N has moved into the vacant site and left its own, which makes another defect. So a level between such a charge and another joins two different defects. A cell of twice the area moves HSE06's energy of charge +4 by +0.16 eV, so the values aren't converged to better than that.", "HSE06": 0.68, "HISS": 0.96, "TASK": -0.06, "r²SCAN": -0.08}, {"member": "6.0 Å into the Al₀.₅Ga₀.₅N from interface 2, the N face, (000-1), of GaN against Al₀.₅Ga₀.₅N (at Ga251, which was bonded to four N)", "note": "Its own record counts from the other face of GaN, whose edge differs by +0.25 eV in HSE06. In r²SCAN charge −3 lies 0.33 eV lower, by its relaxation alone, once the defect has moved to a site nearby, which isn't counted here. In HSE06's charge +4, +3 and +2 a neighbouring N has moved into the vacant site and left its own, which makes another defect. So a level between such a charge and another joins two different defects. In HSE06 these atoms have left their sites in the clean stack, by up to 3.0 Å: in charge +4, N227. The energies and levels of such a charge include that rearrangement. In charge +3 the atoms ended in different forms in HSE06 and r²SCAN, so part of their difference is one of structure. A cell of twice the area moves HSE06's energy of charge +4 by +0.16 eV, so the values aren't converged to better than that.", "HSE06": 0.74, "HISS": 1.01, "TASK": -0.01, "r²SCAN": -0.03}], "agreement": {"margin": 0.05, "HISS against HSE06": {"on_each_member's_sign": {"agree": 6, "disagree": 0}, "on_each_pair's_order": {"agree": 0, "disagree": 0, "too_close_to_tell": 15}, "mean_difference": 0.212, "mean_absolute_difference_as_percent_of_the_mean_size": 27.1, "mean_absolute_difference_in_changes_between_members_as_percent_of_their_mean_size": 84.2}, "TASK against HSE06": {"on_each_member's_sign": {"agree": 2, "disagree": 1, "too_close_to_tell": 3}, "on_each_pair's_order": {"agree": 8, "disagree": 0, "too_close_to_tell": 7}, "mean_difference": -0.77, "mean_absolute_difference_as_percent_of_the_mean_size": 98.5, "mean_absolute_difference_in_changes_between_members_as_percent_of_their_mean_size": 31.7}, "r²SCAN against HSE06": {"on_each_member's_sign": {"agree": 3, "disagree": 1, "too_close_to_tell": 2}, "on_each_pair's_order": {"agree": 9, "disagree": 0, "too_close_to_tell": 6}, "mean_difference": -0.755, "mean_absolute_difference_as_percent_of_the_mean_size": 96.6, "mean_absolute_difference_in_changes_between_members_as_percent_of_their_mean_size": 15.1}}}, {"quantity": "the level +2/+1, in eV over the valence edge of GaN", "methods_and_checks": ["Plane-wave PAW DFT, with waves that fade out about a cutoff of 510 eV and end at 561, the one k-point (¼, ¼, ¼) and 0.01 eV of Gaussian smearing. The meta-GGA r²SCAN and the screened hybrid HSE06 each relaxed all the atoms, at a fixed lattice. Each cell is a periodic stack of 200 to 350 atoms or so, and a charge's images are corrected for in a model of layered dielectrics. Each charge has the lowest form that a search found near that site with the charge kept at the defect. Where a level lies outside the stack's gap, one of its charges is only metastable, and may lie several eV over a form that gives its carrier to the bands. A layer's band edges are calculated apart, in the same functional on a k-mesh, and lined up by the potential at its inner atoms. They are the bulk material's, and lack a thin layer's confinement, though a monolayer's are those of the lone sheet. A crystal's have r²SCAN's shift from spin–orbit coupling, which nothing else has, and a glass's lie in the tails of its bands. Against 10 measured levels of dangling bonds at Si and SiC under SiO₂, HSE06 was 0.58 eV off on average (28% of the gap). That failed our check, as it did no better between like cases than predicting no change. On Si its +1/0 levels were on average 0.31 eV too low (28%), and its 0/−1 levels 0.13 eV too high (12%). On SiC those of a C adatom over a second-layer C, which may not be the measured centre, were 2.01 eV too high (62%). Against 46 measured levels of main-group defects in bulk crystals, placed in the middle of such stacks' channels, HSE06 gave a value for 43, and was 0.13 eV off on average (7% of the gap). That missed our marks, but beat predicting no change between like cases. Against 24 measured levels of transition metals placed likewise, HSE06 was 0.18 eV off on average (13% of the gap). That passed our check. Against 7 measured valence offsets of heterojunctions, HSE06 was 0.12 eV off on average (23% of their size). That missed our marks, but beat predicting no change between like cases. HSE06's isotropic hyperfine couplings were a median of 22% from 9 measured ones. That missed our marks, but beat predicting no change between like cases."], "members": [{"member": "6.2 Å into the GaN from interface 1, the Ga face, (0001), of GaN under Al₀.₅Ga₀.₅N (at Ga89, which was bonded to four N)", "note": "In HSE06 these two charges are never the lowest together. In HSE06's charge +4, +3 and +2 a neighbouring N has moved into the vacant site and left its own, which makes another defect. So a level between such a charge and another joins two different defects. In charge +4 and +3 the atoms ended in different forms in HSE06 and r²SCAN, so part of their difference is one of structure. ", "HSE06": 0.97, "HISS": 0.36, "TASK": -0.29, "r²SCAN": -0.02}, {"member": "3.6 Å into the GaN from interface 1, the Ga face, (0001), of GaN under Al₀.₅Ga₀.₅N (at Ga126, which was bonded to four N)", "note": "In HSE06 these two charges are never the lowest together. In HSE06's charge +4, +3 and +2 a neighbouring N has moved into the vacant site and left its own, which makes another defect. So a level between such a charge and another joins two different defects. In HSE06 these atoms have left their sites in the clean stack, by up to 3.0 Å: in charge +4, N98. The energies and levels of such a charge include that rearrangement. In charge +4 and +3 the atoms ended in different forms in HSE06 and r²SCAN, so part of their difference is one of structure. ", "HSE06": 0.94, "HISS": 0.33, "TASK": -0.31, "r²SCAN": -0.05}, {"member": "1.0 Å into the GaN from interface 1, the Ga face, (0001), of GaN under Al₀.₅Ga₀.₅N (at Ga153, which was bonded to four N)", "note": "In HSE06 these two charges are never the lowest together. In HSE06's charge +3 and +2 a neighbouring N has moved into the vacant site and left its own, which makes another defect. So a level between such a charge and another joins two different defects. In HSE06 these atoms have left their sites in the clean stack, by up to 3.0 Å: in charge +3, N142. The energies and levels of such a charge include that rearrangement.", "HSE06": 0.85, "HISS": 0.26, "TASK": -0.39, "r²SCAN": -0.16}, {"member": "1.6 Å into the Al₀.₅Ga₀.₅N from interface 1, the Ga face, (0001), of GaN under Al₀.₅Ga₀.₅N (at Ga187, which was bonded to four N)", "note": "In HSE06 these two charges are never the lowest together. In HSE06's charge +3 and +2 a neighbouring N has moved into the vacant site and left its own, which makes another defect. So a level between such a charge and another joins two different defects.", "HSE06": 0.61, "HISS": 0.35, "TASK": -0.41, "r²SCAN": -0.38}, {"member": "4.1 Å into the Al₀.₅Ga₀.₅N from interface 1, the Ga face, (0001), of GaN under Al₀.₅Ga₀.₅N (at Ga224, which was bonded to four N)", "note": "In HSE06 these two charges are never the lowest together. In HSE06's charge +4, +3 and +2 a neighbouring N has moved into the vacant site and left its own, which makes another defect. So a level between such a charge and another joins two different defects. A cell of twice the area moves HSE06's energy of charge +4 by +0.16 eV, so the values aren't converged to better than that.", "HSE06": 0.36, "HISS": 0.12, "TASK": -0.61, "r²SCAN": -0.64}, {"member": "6.0 Å into the Al₀.₅Ga₀.₅N from interface 2, the N face, (000-1), of GaN against Al₀.₅Ga₀.₅N (at Ga251, which was bonded to four N)", "note": "In HSE06 these two charges are never the lowest together. Its own record counts from the other face of GaN, whose edge differs by +0.25 eV in HSE06. In r²SCAN charge −3 lies 0.33 eV lower, by its relaxation alone, once the defect has moved to a site nearby, which isn't counted here. In HSE06's charge +4, +3 and +2 a neighbouring N has moved into the vacant site and left its own, which makes another defect. So a level between such a charge and another joins two different defects. In HSE06 these atoms have left their sites in the clean stack, by up to 3.0 Å: in charge +4, N227. The energies and levels of such a charge include that rearrangement. In charge +3 the atoms ended in different forms in HSE06 and r²SCAN, so part of their difference is one of structure. A cell of twice the area moves HSE06's energy of charge +4 by +0.16 eV, so the values aren't converged to better than that.", "HSE06": 0.42, "HISS": 0.17, "TASK": -0.55, "r²SCAN": -0.58}], "agreement": {"margin": 0.05, "HISS against HSE06": {"on_each_member's_sign": {"agree": 6, "disagree": 0}, "on_each_pair's_order": {"agree": 10, "disagree": 1, "too_close_to_tell": 4}, "mean_difference": -0.427, "mean_absolute_difference_as_percent_of_the_mean_size": 61.7, "mean_absolute_difference_in_changes_between_members_as_percent_of_their_mean_size": 67.2}, "TASK against HSE06": {"on_each_member's_sign": {"agree": 0, "disagree": 6}, "on_each_pair's_order": {"agree": 13, "disagree": 0, "too_close_to_tell": 2}, "mean_difference": -1.12, "mean_absolute_difference_as_percent_of_the_mean_size": 161.7, "mean_absolute_difference_in_changes_between_members_as_percent_of_their_mean_size": 51.8}, "r²SCAN against HSE06": {"on_each_member's_sign": {"agree": 0, "disagree": 4, "too_close_to_tell": 2}, "on_each_pair's_order": {"agree": 14, "disagree": 0, "too_close_to_tell": 1}, "mean_difference": -0.997, "mean_absolute_difference_as_percent_of_the_mean_size": 144.1, "mean_absolute_difference_in_changes_between_members_as_percent_of_their_mean_size": 2.9}}}, {"quantity": "the level +1/0, in eV over the valence edge of GaN", "methods_and_checks": ["Plane-wave PAW DFT, with waves that fade out about a cutoff of 510 eV and end at 561, the one k-point (¼, ¼, ¼) and 0.01 eV of Gaussian smearing. The meta-GGA r²SCAN and the screened hybrid HSE06 each relaxed all the atoms, at a fixed lattice. Each cell is a periodic stack of 200 to 350 atoms or so, and a charge's images are corrected for in a model of layered dielectrics. Each charge has the lowest form that a search found near that site with the charge kept at the defect. Where a level lies outside the stack's gap, one of its charges is only metastable, and may lie several eV over a form that gives its carrier to the bands. A layer's band edges are calculated apart, in the same functional on a k-mesh, and lined up by the potential at its inner atoms. They are the bulk material's, and lack a thin layer's confinement, though a monolayer's are those of the lone sheet. A crystal's have r²SCAN's shift from spin–orbit coupling, which nothing else has, and a glass's lie in the tails of its bands. Against 10 measured levels of dangling bonds at Si and SiC under SiO₂, HSE06 was 0.58 eV off on average (28% of the gap). That failed our check, as it did no better between like cases than predicting no change. On Si its +1/0 levels were on average 0.31 eV too low (28%), and its 0/−1 levels 0.13 eV too high (12%). On SiC those of a C adatom over a second-layer C, which may not be the measured centre, were 2.01 eV too high (62%). Against 46 measured levels of main-group defects in bulk crystals, placed in the middle of such stacks' channels, HSE06 gave a value for 43, and was 0.13 eV off on average (7% of the gap). That missed our marks, but beat predicting no change between like cases. Against 24 measured levels of transition metals placed likewise, HSE06 was 0.18 eV off on average (13% of the gap). That passed our check. Against 7 measured valence offsets of heterojunctions, HSE06 was 0.12 eV off on average (23% of their size). That missed our marks, but beat predicting no change between like cases. HSE06's isotropic hyperfine couplings were a median of 22% from 9 measured ones. That missed our marks, but beat predicting no change between like cases."], "members": [{"member": "6.2 Å into the GaN from interface 1, the Ga face, (0001), of GaN under Al₀.₅Ga₀.₅N (at Ga89, which was bonded to four N)", "note": "In HSE06 these two charges are never the lowest together. In HSE06's charge +4, +3 and +2 a neighbouring N has moved into the vacant site and left its own, which makes another defect. So a level between such a charge and another joins two different defects. In charge +4 and +3 the atoms ended in different forms in HSE06 and r²SCAN, so part of their difference is one of structure. ", "HSE06": 0.7, "HISS": 1.27, "TASK": 0.06, "r²SCAN": 0.05}, {"member": "3.6 Å into the GaN from interface 1, the Ga face, (0001), of GaN under Al₀.₅Ga₀.₅N (at Ga126, which was bonded to four N)", "note": "In HSE06 these two charges are never the lowest together. In HSE06's charge +4, +3 and +2 a neighbouring N has moved into the vacant site and left its own, which makes another defect. So a level between such a charge and another joins two different defects. In HSE06 these atoms have left their sites in the clean stack, by up to 3.0 Å: in charge +4, N98. The energies and levels of such a charge include that rearrangement. In charge +4 and +3 the atoms ended in different forms in HSE06 and r²SCAN, so part of their difference is one of structure. ", "HSE06": 0.7, "HISS": 1.26, "TASK": 0.06, "r²SCAN": 0.05}, {"member": "1.0 Å into the GaN from interface 1, the Ga face, (0001), of GaN under Al₀.₅Ga₀.₅N (at Ga153, which was bonded to four N)", "note": "In HSE06 these two charges are never the lowest together. In HSE06's charge +3 and +2 a neighbouring N has moved into the vacant site and left its own, which makes another defect. So a level between such a charge and another joins two different defects. In HSE06 these atoms have left their sites in the clean stack, by up to 3.0 Å: in charge +3, N142. The energies and levels of such a charge include that rearrangement.", "HSE06": 0.66, "HISS": 1.25, "TASK": 0.01, "r²SCAN": 0.01}, {"member": "1.6 Å into the Al₀.₅Ga₀.₅N from interface 1, the Ga face, (0001), of GaN under Al₀.₅Ga₀.₅N (at Ga187, which was bonded to four N)", "note": "In HSE06 these two charges are never the lowest together. In HSE06's charge +3 and +2 a neighbouring N has moved into the vacant site and left its own, which makes another defect. So a level between such a charge and another joins two different defects.", "HSE06": 0.63, "HISS": 1.37, "TASK": -0.04, "r²SCAN": -0.04}, {"member": "4.1 Å into the Al₀.₅Ga₀.₅N from interface 1, the Ga face, (0001), of GaN under Al₀.₅Ga₀.₅N (at Ga224, which was bonded to four N)", "note": "In HSE06 these two charges are never the lowest together. In HSE06's charge +4, +3 and +2 a neighbouring N has moved into the vacant site and left its own, which makes another defect. So a level between such a charge and another joins two different defects. A cell of twice the area moves HSE06's energy of charge +4 by +0.16 eV, so the values aren't converged to better than that.", "HSE06": 0.66, "HISS": 1.4, "TASK": -0.01, "r²SCAN": -0.02}, {"member": "6.0 Å into the Al₀.₅Ga₀.₅N from interface 2, the N face, (000-1), of GaN against Al₀.₅Ga₀.₅N (at Ga251, which was bonded to four N)", "note": "In HSE06 these two charges are never the lowest together. Its own record counts from the other face of GaN, whose edge differs by +0.25 eV in HSE06. In r²SCAN charge −3 lies 0.33 eV lower, by its relaxation alone, once the defect has moved to a site nearby, which isn't counted here. In HSE06's charge +4, +3 and +2 a neighbouring N has moved into the vacant site and left its own, which makes another defect. So a level between such a charge and another joins two different defects. In HSE06 these atoms have left their sites in the clean stack, by up to 3.0 Å: in charge +4, N227. The energies and levels of such a charge include that rearrangement. In charge +3 the atoms ended in different forms in HSE06 and r²SCAN, so part of their difference is one of structure. A cell of twice the area moves HSE06's energy of charge +4 by +0.16 eV, so the values aren't converged to better than that.", "HSE06": 0.72, "HISS": 1.45, "TASK": 0.04, "r²SCAN": 0.04}], "agreement": {"margin": 0.05, "HISS against HSE06": {"on_each_member's_sign": {"agree": 6, "disagree": 0}, "on_each_pair's_order": {"agree": 2, "disagree": 2, "too_close_to_tell": 11}, "mean_difference": 0.655, "mean_absolute_difference_as_percent_of_the_mean_size": 96.6, "mean_absolute_difference_in_changes_between_members_as_percent_of_their_mean_size": null}, "TASK against HSE06": {"on_each_member's_sign": {"agree": 2, "disagree": 0, "too_close_to_tell": 4}, "on_each_pair's_order": {"agree": 3, "disagree": 0, "too_close_to_tell": 12}, "mean_difference": -0.658, "mean_absolute_difference_as_percent_of_the_mean_size": 97.1, "mean_absolute_difference_in_changes_between_members_as_percent_of_their_mean_size": null}, "r²SCAN against HSE06": {"on_each_member's_sign": {"agree": 0, "disagree": 0, "too_close_to_tell": 6}, "on_each_pair's_order": {"agree": 4, "disagree": 0, "too_close_to_tell": 11}, "mean_difference": -0.663, "mean_absolute_difference_as_percent_of_the_mean_size": 97.8, "mean_absolute_difference_in_changes_between_members_as_percent_of_their_mean_size": null}}}, {"quantity": "the level 0/−1, in eV over the valence edge of GaN", "methods_and_checks": ["Plane-wave PAW DFT, with waves that fade out about a cutoff of 510 eV and end at 561, the one k-point (¼, ¼, ¼) and 0.01 eV of Gaussian smearing. The meta-GGA r²SCAN and the screened hybrid HSE06 each relaxed all the atoms, at a fixed lattice. Each cell is a periodic stack of 200 to 350 atoms or so, and a charge's images are corrected for in a model of layered dielectrics. Each charge has the lowest form that a search found near that site with the charge kept at the defect. Where a level lies outside the stack's gap, one of its charges is only metastable, and may lie several eV over a form that gives its carrier to the bands. A layer's band edges are calculated apart, in the same functional on a k-mesh, and lined up by the potential at its inner atoms. They are the bulk material's, and lack a thin layer's confinement, though a monolayer's are those of the lone sheet. A crystal's have r²SCAN's shift from spin–orbit coupling, which nothing else has, and a glass's lie in the tails of its bands. Against 10 measured levels of dangling bonds at Si and SiC under SiO₂, HSE06 was 0.58 eV off on average (28% of the gap). That failed our check, as it did no better between like cases than predicting no change. On Si its +1/0 levels were on average 0.31 eV too low (28%), and its 0/−1 levels 0.13 eV too high (12%). On SiC those of a C adatom over a second-layer C, which may not be the measured centre, were 2.01 eV too high (62%). Against 46 measured levels of main-group defects in bulk crystals, placed in the middle of such stacks' channels, HSE06 gave a value for 43, and was 0.13 eV off on average (7% of the gap). That missed our marks, but beat predicting no change between like cases. Against 24 measured levels of transition metals placed likewise, HSE06 was 0.18 eV off on average (13% of the gap). That passed our check. Against 7 measured valence offsets of heterojunctions, HSE06 was 0.12 eV off on average (23% of their size). That missed our marks, but beat predicting no change between like cases. HSE06's isotropic hyperfine couplings were a median of 22% from 9 measured ones. That missed our marks, but beat predicting no change between like cases."], "members": [{"member": "6.2 Å into the GaN from interface 1, the Ga face, (0001), of GaN under Al₀.₅Ga₀.₅N (at Ga89, which was bonded to four N)", "note": "In HSE06's charge +4, +3 and +2 a neighbouring N has moved into the vacant site and left its own, which makes another defect. So a level between such a charge and another joins two different defects. In charge +4 and +3 the atoms ended in different forms in HSE06 and r²SCAN, so part of their difference is one of structure. ", "HSE06": 1.39, "HISS": 1.8, "TASK": 0.88, "r²SCAN": 0.94}, {"member": "3.6 Å into the GaN from interface 1, the Ga face, (0001), of GaN under Al₀.₅Ga₀.₅N (at Ga126, which was bonded to four N)", "note": "In HSE06's charge +4, +3 and +2 a neighbouring N has moved into the vacant site and left its own, which makes another defect. So a level between such a charge and another joins two different defects. In HSE06 these atoms have left their sites in the clean stack, by up to 3.0 Å: in charge +4, N98. The energies and levels of such a charge include that rearrangement. In charge +4 and +3 the atoms ended in different forms in HSE06 and r²SCAN, so part of their difference is one of structure. ", "HSE06": 1.38, "HISS": 1.81, "TASK": 0.87, "r²SCAN": 0.93}, {"member": "1.0 Å into the GaN from interface 1, the Ga face, (0001), of GaN under Al₀.₅Ga₀.₅N (at Ga153, which was bonded to four N)", "note": "In HSE06's charge +3 and +2 a neighbouring N has moved into the vacant site and left its own, which makes another defect. So a level between such a charge and another joins two different defects. In HSE06 these atoms have left their sites in the clean stack, by up to 3.0 Å: in charge +3, N142. The energies and levels of such a charge include that rearrangement.", "HSE06": 1.37, "HISS": 1.78, "TASK": 0.85, "r²SCAN": 0.91}, {"member": "1.6 Å into the Al₀.₅Ga₀.₅N from interface 1, the Ga face, (0001), of GaN under Al₀.₅Ga₀.₅N (at Ga187, which was bonded to four N)", "note": "In HSE06's charge +3 and +2 a neighbouring N has moved into the vacant site and left its own, which makes another defect. So a level between such a charge and another joins two different defects.", "HSE06": 1.36, "HISS": 1.68, "TASK": 0.83, "r²SCAN": 0.88}, {"member": "4.1 Å into the Al₀.₅Ga₀.₅N from interface 1, the Ga face, (0001), of GaN under Al₀.₅Ga₀.₅N (at Ga224, which was bonded to four N)", "note": "In HSE06's charge +4, +3 and +2 a neighbouring N has moved into the vacant site and left its own, which makes another defect. So a level between such a charge and another joins two different defects. A cell of twice the area moves HSE06's energy of charge +4 by +0.16 eV, so the values aren't converged to better than that.", "HSE06": 1.38, "HISS": 1.68, "TASK": 0.83, "r²SCAN": 0.9}, {"member": "6.0 Å into the Al₀.₅Ga₀.₅N from interface 2, the N face, (000-1), of GaN against Al₀.₅Ga₀.₅N (at Ga251, which was bonded to four N)", "note": "Its own record counts from the other face of GaN, whose edge differs by +0.25 eV in HSE06. In r²SCAN charge −3 lies 0.33 eV lower, by its relaxation alone, once the defect has moved to a site nearby, which isn't counted here. In HSE06's charge +4, +3 and +2 a neighbouring N has moved into the vacant site and left its own, which makes another defect. So a level between such a charge and another joins two different defects. In HSE06 these atoms have left their sites in the clean stack, by up to 3.0 Å: in charge +4, N227. The energies and levels of such a charge include that rearrangement. In charge +3 the atoms ended in different forms in HSE06 and r²SCAN, so part of their difference is one of structure. A cell of twice the area moves HSE06's energy of charge +4 by +0.16 eV, so the values aren't converged to better than that.", "HSE06": 1.43, "HISS": 1.73, "TASK": 0.88, "r²SCAN": 0.95}], "agreement": {"margin": 0.05, "HISS against HSE06": {"on_each_member's_sign": {"agree": 6, "disagree": 0}, "on_each_pair's_order": {"agree": 0, "disagree": 0, "too_close_to_tell": 15}, "mean_difference": 0.362, "mean_absolute_difference_as_percent_of_the_mean_size": 26.1, "mean_absolute_difference_in_changes_between_members_as_percent_of_their_mean_size": null}, "TASK against HSE06": {"on_each_member's_sign": {"agree": 6, "disagree": 0}, "on_each_pair's_order": {"agree": 0, "disagree": 0, "too_close_to_tell": 15}, "mean_difference": -0.528, "mean_absolute_difference_as_percent_of_the_mean_size": 38.1, "mean_absolute_difference_in_changes_between_members_as_percent_of_their_mean_size": null}, "r²SCAN against HSE06": {"on_each_member's_sign": {"agree": 6, "disagree": 0}, "on_each_pair's_order": {"agree": 1, "disagree": 0, "too_close_to_tell": 14}, "mean_difference": -0.467, "mean_absolute_difference_as_percent_of_the_mean_size": 33.7, "mean_absolute_difference_in_changes_between_members_as_percent_of_their_mean_size": null}}}, {"quantity": "the level −1/−2, in eV over the valence edge of GaN", "methods_and_checks": ["Plane-wave PAW DFT, with waves that fade out about a cutoff of 510 eV and end at 561, the one k-point (¼, ¼, ¼) and 0.01 eV of Gaussian smearing. The meta-GGA r²SCAN and the screened hybrid HSE06 each relaxed all the atoms, at a fixed lattice. Each cell is a periodic stack of 200 to 350 atoms or so, and a charge's images are corrected for in a model of layered dielectrics. Each charge has the lowest form that a search found near that site with the charge kept at the defect. Where a level lies outside the stack's gap, one of its charges is only metastable, and may lie several eV over a form that gives its carrier to the bands. A layer's band edges are calculated apart, in the same functional on a k-mesh, and lined up by the potential at its inner atoms. They are the bulk material's, and lack a thin layer's confinement, though a monolayer's are those of the lone sheet. A crystal's have r²SCAN's shift from spin–orbit coupling, which nothing else has, and a glass's lie in the tails of its bands. Against 10 measured levels of dangling bonds at Si and SiC under SiO₂, HSE06 was 0.58 eV off on average (28% of the gap). That failed our check, as it did no better between like cases than predicting no change. On Si its +1/0 levels were on average 0.31 eV too low (28%), and its 0/−1 levels 0.13 eV too high (12%). On SiC those of a C adatom over a second-layer C, which may not be the measured centre, were 2.01 eV too high (62%). Against 46 measured levels of main-group defects in bulk crystals, placed in the middle of such stacks' channels, HSE06 gave a value for 43, and was 0.13 eV off on average (7% of the gap). That missed our marks, but beat predicting no change between like cases. Against 24 measured levels of transition metals placed likewise, HSE06 was 0.18 eV off on average (13% of the gap). That passed our check. Against 7 measured valence offsets of heterojunctions, HSE06 was 0.12 eV off on average (23% of their size). That missed our marks, but beat predicting no change between like cases. HSE06's isotropic hyperfine couplings were a median of 22% from 9 measured ones. That missed our marks, but beat predicting no change between like cases."], "members": [{"member": "6.2 Å into the GaN from interface 1, the Ga face, (0001), of GaN under Al₀.₅Ga₀.₅N (at Ga89, which was bonded to four N)", "note": "In HSE06's charge +4, +3 and +2 a neighbouring N has moved into the vacant site and left its own, which makes another defect. So a level between such a charge and another joins two different defects. In charge +4 and +3 the atoms ended in different forms in HSE06 and r²SCAN, so part of their difference is one of structure. ", "HSE06": 1.82, "HISS": 2.28, "TASK": 1.32, "r²SCAN": 1.34}, {"member": "3.6 Å into the GaN from interface 1, the Ga face, (0001), of GaN under Al₀.₅Ga₀.₅N (at Ga126, which was bonded to four N)", "note": "In HSE06's charge +4, +3 and +2 a neighbouring N has moved into the vacant site and left its own, which makes another defect. So a level between such a charge and another joins two different defects. In HSE06 these atoms have left their sites in the clean stack, by up to 3.0 Å: in charge +4, N98. The energies and levels of such a charge include that rearrangement. In charge +4 and +3 the atoms ended in different forms in HSE06 and r²SCAN, so part of their difference is one of structure. ", "HSE06": 1.81, "HISS": 2.27, "TASK": 1.31, "r²SCAN": 1.33}, {"member": "1.0 Å into the GaN from interface 1, the Ga face, (0001), of GaN under Al₀.₅Ga₀.₅N (at Ga153, which was bonded to four N)", "note": "In HSE06's charge +3 and +2 a neighbouring N has moved into the vacant site and left its own, which makes another defect. So a level between such a charge and another joins two different defects. In HSE06 these atoms have left their sites in the clean stack, by up to 3.0 Å: in charge +3, N142. The energies and levels of such a charge include that rearrangement.", "HSE06": 1.81, "HISS": 2.28, "TASK": 1.31, "r²SCAN": 1.33}, {"member": "1.6 Å into the Al₀.₅Ga₀.₅N from interface 1, the Ga face, (0001), of GaN under Al₀.₅Ga₀.₅N (at Ga187, which was bonded to four N)", "note": "In HSE06's charge +3 and +2 a neighbouring N has moved into the vacant site and left its own, which makes another defect. So a level between such a charge and another joins two different defects.", "HSE06": 1.74, "HISS": 2.18, "TASK": 1.25, "r²SCAN": 1.29}, {"member": "4.1 Å into the Al₀.₅Ga₀.₅N from interface 1, the Ga face, (0001), of GaN under Al₀.₅Ga₀.₅N (at Ga224, which was bonded to four N)", "note": "In HSE06's charge +4, +3 and +2 a neighbouring N has moved into the vacant site and left its own, which makes another defect. So a level between such a charge and another joins two different defects. A cell of twice the area moves HSE06's energy of charge +4 by +0.16 eV, so the values aren't converged to better than that.", "HSE06": 1.78, "HISS": 2.22, "TASK": 1.29, "r²SCAN": 1.32}, {"member": "6.0 Å into the Al₀.₅Ga₀.₅N from interface 2, the N face, (000-1), of GaN against Al₀.₅Ga₀.₅N (at Ga251, which was bonded to four N)", "note": "Its own record counts from the other face of GaN, whose edge differs by +0.25 eV in HSE06. In r²SCAN charge −3 lies 0.33 eV lower, by its relaxation alone, once the defect has moved to a site nearby, which isn't counted here. In HSE06's charge +4, +3 and +2 a neighbouring N has moved into the vacant site and left its own, which makes another defect. So a level between such a charge and another joins two different defects. In HSE06 these atoms have left their sites in the clean stack, by up to 3.0 Å: in charge +4, N227. The energies and levels of such a charge include that rearrangement. In charge +3 the atoms ended in different forms in HSE06 and r²SCAN, so part of their difference is one of structure. A cell of twice the area moves HSE06's energy of charge +4 by +0.16 eV, so the values aren't converged to better than that.", "HSE06": 1.83, "HISS": 2.26, "TASK": 1.33, "r²SCAN": 1.37}], "agreement": {"margin": 0.05, "HISS against HSE06": {"on_each_member's_sign": {"agree": 6, "disagree": 0}, "on_each_pair's_order": {"agree": 4, "disagree": 0, "too_close_to_tell": 11}, "mean_difference": 0.45, "mean_absolute_difference_as_percent_of_the_mean_size": 25.0, "mean_absolute_difference_in_changes_between_members_as_percent_of_their_mean_size": null}, "TASK against HSE06": {"on_each_member's_sign": {"agree": 6, "disagree": 0}, "on_each_pair's_order": {"agree": 4, "disagree": 0, "too_close_to_tell": 11}, "mean_difference": -0.497, "mean_absolute_difference_as_percent_of_the_mean_size": 27.6, "mean_absolute_difference_in_changes_between_members_as_percent_of_their_mean_size": null}, "r²SCAN against HSE06": {"on_each_member's_sign": {"agree": 6, "disagree": 0}, "on_each_pair's_order": {"agree": 1, "disagree": 0, "too_close_to_tell": 14}, "mean_difference": -0.468, "mean_absolute_difference_as_percent_of_the_mean_size": 26.0, "mean_absolute_difference_in_changes_between_members_as_percent_of_their_mean_size": null}}}, {"quantity": "the level −2/−3, in eV over the valence edge of GaN", "methods_and_checks": ["Plane-wave PAW DFT, with waves that fade out about a cutoff of 510 eV and end at 561, the one k-point (¼, ¼, ¼) and 0.01 eV of Gaussian smearing. The meta-GGA r²SCAN and the screened hybrid HSE06 each relaxed all the atoms, at a fixed lattice. Each cell is a periodic stack of 200 to 350 atoms or so, and a charge's images are corrected for in a model of layered dielectrics. Each charge has the lowest form that a search found near that site with the charge kept at the defect. Where a level lies outside the stack's gap, one of its charges is only metastable, and may lie several eV over a form that gives its carrier to the bands. A layer's band edges are calculated apart, in the same functional on a k-mesh, and lined up by the potential at its inner atoms. They are the bulk material's, and lack a thin layer's confinement, though a monolayer's are those of the lone sheet. A crystal's have r²SCAN's shift from spin–orbit coupling, which nothing else has, and a glass's lie in the tails of its bands. Against 10 measured levels of dangling bonds at Si and SiC under SiO₂, HSE06 was 0.58 eV off on average (28% of the gap). That failed our check, as it did no better between like cases than predicting no change. On Si its +1/0 levels were on average 0.31 eV too low (28%), and its 0/−1 levels 0.13 eV too high (12%). On SiC those of a C adatom over a second-layer C, which may not be the measured centre, were 2.01 eV too high (62%). Against 46 measured levels of main-group defects in bulk crystals, placed in the middle of such stacks' channels, HSE06 gave a value for 43, and was 0.13 eV off on average (7% of the gap). That missed our marks, but beat predicting no change between like cases. Against 24 measured levels of transition metals placed likewise, HSE06 was 0.18 eV off on average (13% of the gap). That passed our check. Against 7 measured valence offsets of heterojunctions, HSE06 was 0.12 eV off on average (23% of their size). That missed our marks, but beat predicting no change between like cases. HSE06's isotropic hyperfine couplings were a median of 22% from 9 measured ones. That missed our marks, but beat predicting no change between like cases."], "members": [{"member": "6.2 Å into the GaN from interface 1, the Ga face, (0001), of GaN under Al₀.₅Ga₀.₅N (at Ga89, which was bonded to four N)", "note": "In HSE06's charge +4, +3 and +2 a neighbouring N has moved into the vacant site and left its own, which makes another defect. So a level between such a charge and another joins two different defects. In charge +4 and +3 the atoms ended in different forms in HSE06 and r²SCAN, so part of their difference is one of structure. ", "HSE06": 2.23, "HISS": 2.7, "TASK": 1.75, "r²SCAN": 1.76}, {"member": "3.6 Å into the GaN from interface 1, the Ga face, (0001), of GaN under Al₀.₅Ga₀.₅N (at Ga126, which was bonded to four N)", "note": "In HSE06's charge +4, +3 and +2 a neighbouring N has moved into the vacant site and left its own, which makes another defect. So a level between such a charge and another joins two different defects. In HSE06 these atoms have left their sites in the clean stack, by up to 3.0 Å: in charge +4, N98. The energies and levels of such a charge include that rearrangement. In charge +4 and +3 the atoms ended in different forms in HSE06 and r²SCAN, so part of their difference is one of structure. ", "HSE06": 2.21, "HISS": 2.7, "TASK": 1.73, "r²SCAN": 1.74}, {"member": "1.0 Å into the GaN from interface 1, the Ga face, (0001), of GaN under Al₀.₅Ga₀.₅N (at Ga153, which was bonded to four N)", "note": "In HSE06's charge +3 and +2 a neighbouring N has moved into the vacant site and left its own, which makes another defect. So a level between such a charge and another joins two different defects. In HSE06 these atoms have left their sites in the clean stack, by up to 3.0 Å: in charge +3, N142. The energies and levels of such a charge include that rearrangement.", "HSE06": 2.21, "HISS": 2.71, "TASK": 1.73, "r²SCAN": 1.73}, {"member": "1.6 Å into the Al₀.₅Ga₀.₅N from interface 1, the Ga face, (0001), of GaN under Al₀.₅Ga₀.₅N (at Ga187, which was bonded to four N)", "note": "In HSE06's charge +3 and +2 a neighbouring N has moved into the vacant site and left its own, which makes another defect. So a level between such a charge and another joins two different defects.", "HSE06": 2.16, "HISS": 2.66, "TASK": 1.66, "r²SCAN": 1.67}, {"member": "4.1 Å into the Al₀.₅Ga₀.₅N from interface 1, the Ga face, (0001), of GaN under Al₀.₅Ga₀.₅N (at Ga224, which was bonded to four N)", "note": "In HSE06's charge +4, +3 and +2 a neighbouring N has moved into the vacant site and left its own, which makes another defect. So a level between such a charge and another joins two different defects. A cell of twice the area moves HSE06's energy of charge +4 by +0.16 eV, so the values aren't converged to better than that.", "HSE06": 2.13, "HISS": 2.64, "TASK": 1.63, "r²SCAN": 1.65}, {"member": "6.0 Å into the Al₀.₅Ga₀.₅N from interface 2, the N face, (000-1), of GaN against Al₀.₅Ga₀.₅N (at Ga251, which was bonded to four N)", "note": "Its own record counts from the other face of GaN, whose edge differs by +0.25 eV in HSE06. In r²SCAN charge −3 lies 0.33 eV lower, by its relaxation alone, once the defect has moved to a site nearby, which isn't counted here. In HSE06's charge +4, +3 and +2 a neighbouring N has moved into the vacant site and left its own, which makes another defect. So a level between such a charge and another joins two different defects. In HSE06 these atoms have left their sites in the clean stack, by up to 3.0 Å: in charge +4, N227. The energies and levels of such a charge include that rearrangement. In charge +3 the atoms ended in different forms in HSE06 and r²SCAN, so part of their difference is one of structure. A cell of twice the area moves HSE06's energy of charge +4 by +0.16 eV, so the values aren't converged to better than that.", "HSE06": 2.2, "HISS": 2.7, "TASK": 1.69, "r²SCAN": 1.71}], "agreement": {"margin": 0.05, "HISS against HSE06": {"on_each_member's_sign": {"agree": 6, "disagree": 0}, "on_each_pair's_order": {"agree": 4, "disagree": 0, "too_close_to_tell": 11}, "mean_difference": 0.495, "mean_absolute_difference_as_percent_of_the_mean_size": 22.6, "mean_absolute_difference_in_changes_between_members_as_percent_of_their_mean_size": null}, "TASK against HSE06": {"on_each_member's_sign": {"agree": 6, "disagree": 0}, "on_each_pair's_order": {"agree": 5, "disagree": 0, "too_close_to_tell": 10}, "mean_difference": -0.492, "mean_absolute_difference_as_percent_of_the_mean_size": 22.5, "mean_absolute_difference_in_changes_between_members_as_percent_of_their_mean_size": null}, "r²SCAN against HSE06": {"on_each_member's_sign": {"agree": 6, "disagree": 0}, "on_each_pair's_order": {"agree": 5, "disagree": 0, "too_close_to_tell": 10}, "mean_difference": -0.48, "mean_absolute_difference_as_percent_of_the_mean_size": 21.9, "mean_absolute_difference_in_changes_between_members_as_percent_of_their_mean_size": null}}}, {"quantity": "the formation energy of charge +4, in eV, with atoms exchanged with their elements and the Fermi level at the valence edge of GaN", "methods_and_checks": ["Plane-wave PAW DFT, with waves that fade out about a cutoff of 510 eV and end at 561, the one k-point (¼, ¼, ¼) and 0.01 eV of Gaussian smearing. The meta-GGA r²SCAN and the screened hybrid HSE06 each relaxed all the atoms, at a fixed lattice. Each cell is a periodic stack of 200 to 350 atoms or so, and a charge's images are corrected for in a model of layered dielectrics. Each charge has the lowest form that a search found near that site with the charge kept at the defect. Where a level lies outside the stack's gap, one of its charges is only metastable, and may lie several eV over a form that gives its carrier to the bands. A layer's band edges are calculated apart, in the same functional on a k-mesh, and lined up by the potential at its inner atoms. They are the bulk material's, and lack a thin layer's confinement, though a monolayer's are those of the lone sheet. A crystal's have r²SCAN's shift from spin–orbit coupling, which nothing else has, and a glass's lie in the tails of its bands. Against 10 measured levels of dangling bonds at Si and SiC under SiO₂, HSE06 was 0.58 eV off on average (28% of the gap). That failed our check, as it did no better between like cases than predicting no change. On Si its +1/0 levels were on average 0.31 eV too low (28%), and its 0/−1 levels 0.13 eV too high (12%). On SiC those of a C adatom over a second-layer C, which may not be the measured centre, were 2.01 eV too high (62%). Against 46 measured levels of main-group defects in bulk crystals, placed in the middle of such stacks' channels, HSE06 gave a value for 43, and was 0.13 eV off on average (7% of the gap). That missed our marks, but beat predicting no change between like cases. Against 24 measured levels of transition metals placed likewise, HSE06 was 0.18 eV off on average (13% of the gap). That passed our check. Against 7 measured valence offsets of heterojunctions, HSE06 was 0.12 eV off on average (23% of their size). That missed our marks, but beat predicting no change between like cases. HSE06's isotropic hyperfine couplings were a median of 22% from 9 measured ones. That missed our marks, but beat predicting no change between like cases."], "members": [{"member": "6.2 Å into the GaN from interface 1, the Ga face, (0001), of GaN under Al₀.₅Ga₀.₅N (at Ga89, which was bonded to four N)", "note": "In HSE06's charge +4, +3 and +2 a neighbouring N has moved into the vacant site and left its own, which makes another defect. So a level between such a charge and another joins two different defects. In charge +4 and +3 the atoms ended in different forms in HSE06 and r²SCAN, so part of their difference is one of structure. ", "HSE06": 5.07, "HISS": 4.42, "r²SCAN": 7.48}, {"member": "3.6 Å into the GaN from interface 1, the Ga face, (0001), of GaN under Al₀.₅Ga₀.₅N (at Ga126, which was bonded to four N)", "note": "In HSE06's charge +4, +3 and +2 a neighbouring N has moved into the vacant site and left its own, which makes another defect. So a level between such a charge and another joins two different defects. In HSE06 these atoms have left their sites in the clean stack, by up to 3.0 Å: in charge +4, N98. The energies and levels of such a charge include that rearrangement. In charge +4 and +3 the atoms ended in different forms in HSE06 and r²SCAN, so part of their difference is one of structure. ", "HSE06": 5.1, "HISS": 4.41, "r²SCAN": 7.51}, {"member": "4.1 Å into the Al₀.₅Ga₀.₅N from interface 1, the Ga face, (0001), of GaN under Al₀.₅Ga₀.₅N (at Ga224, which was bonded to four N)", "note": "In HSE06's charge +4, +3 and +2 a neighbouring N has moved into the vacant site and left its own, which makes another defect. So a level between such a charge and another joins two different defects. A cell of twice the area moves HSE06's energy of charge +4 by +0.16 eV, so the values aren't converged to better than that.", "HSE06": 5.73, "HISS": 4.69}, {"member": "6.0 Å into the Al₀.₅Ga₀.₅N from interface 2, the N face, (000-1), of GaN against Al₀.₅Ga₀.₅N (at Ga251, which was bonded to four N)", "note": "Its own record counts from the other face of GaN, whose edge differs by +0.25 eV in HSE06. In r²SCAN charge −3 lies 0.33 eV lower, by its relaxation alone, once the defect has moved to a site nearby, which isn't counted here. In HSE06's charge +4, +3 and +2 a neighbouring N has moved into the vacant site and left its own, which makes another defect. So a level between such a charge and another joins two different defects. In HSE06 these atoms have left their sites in the clean stack, by up to 3.0 Å: in charge +4, N227. The energies and levels of such a charge include that rearrangement. In charge +3 the atoms ended in different forms in HSE06 and r²SCAN, so part of their difference is one of structure. A cell of twice the area moves HSE06's energy of charge +4 by +0.16 eV, so the values aren't converged to better than that.", "HSE06": 5.54, "HISS": 4.51, "r²SCAN": 7.96}], "agreement": {"margin": 0.05, "all methods": {"on_each_member's_sign": {"agree": 4, "disagree": 0}, "on_each_pair's_order": {"agree": 5, "disagree": 0, "too_close_to_tell": 1}}, "HISS against HSE06": {"on_each_member's_sign": {"agree": 4, "disagree": 0}, "on_each_pair's_order": {"agree": 5, "disagree": 0, "too_close_to_tell": 1}, "mean_difference": -0.853, "mean_absolute_difference_as_percent_of_the_mean_size": 15.9, "mean_absolute_difference_in_changes_between_members_as_percent_of_their_mean_size": 62.4}, "r²SCAN against HSE06": {"on_each_member's_sign": {"agree": 3, "disagree": 0}, "on_each_pair's_order": {"agree": 2, "disagree": 0, "too_close_to_tell": 1}, "mean_difference": 2.41, "mean_absolute_difference_as_percent_of_the_mean_size": 46.1, "mean_absolute_difference_in_changes_between_members_as_percent_of_their_mean_size": 2.1}}}, {"quantity": "the formation energy of charge +3, in eV, with atoms exchanged with their elements and the Fermi level at the valence edge of GaN", "methods_and_checks": ["Plane-wave PAW DFT, with waves that fade out about a cutoff of 510 eV and end at 561, the one k-point (¼, ¼, ¼) and 0.01 eV of Gaussian smearing. The meta-GGA r²SCAN and the screened hybrid HSE06 each relaxed all the atoms, at a fixed lattice. Each cell is a periodic stack of 200 to 350 atoms or so, and a charge's images are corrected for in a model of layered dielectrics. Each charge has the lowest form that a search found near that site with the charge kept at the defect. Where a level lies outside the stack's gap, one of its charges is only metastable, and may lie several eV over a form that gives its carrier to the bands. A layer's band edges are calculated apart, in the same functional on a k-mesh, and lined up by the potential at its inner atoms. They are the bulk material's, and lack a thin layer's confinement, though a monolayer's are those of the lone sheet. A crystal's have r²SCAN's shift from spin–orbit coupling, which nothing else has, and a glass's lie in the tails of its bands. Against 10 measured levels of dangling bonds at Si and SiC under SiO₂, HSE06 was 0.58 eV off on average (28% of the gap). That failed our check, as it did no better between like cases than predicting no change. On Si its +1/0 levels were on average 0.31 eV too low (28%), and its 0/−1 levels 0.13 eV too high (12%). On SiC those of a C adatom over a second-layer C, which may not be the measured centre, were 2.01 eV too high (62%). Against 46 measured levels of main-group defects in bulk crystals, placed in the middle of such stacks' channels, HSE06 gave a value for 43, and was 0.13 eV off on average (7% of the gap). That missed our marks, but beat predicting no change between like cases. Against 24 measured levels of transition metals placed likewise, HSE06 was 0.18 eV off on average (13% of the gap). That passed our check. Against 7 measured valence offsets of heterojunctions, HSE06 was 0.12 eV off on average (23% of their size). That missed our marks, but beat predicting no change between like cases. HSE06's isotropic hyperfine couplings were a median of 22% from 9 measured ones. That missed our marks, but beat predicting no change between like cases."], "members": [{"member": "6.2 Å into the GaN from interface 1, the Ga face, (0001), of GaN under Al₀.₅Ga₀.₅N (at Ga89, which was bonded to four N)", "note": "In HSE06's charge +4, +3 and +2 a neighbouring N has moved into the vacant site and left its own, which makes another defect. So a level between such a charge and another joins two different defects. In charge +4 and +3 the atoms ended in different forms in HSE06 and r²SCAN, so part of their difference is one of structure. ", "HSE06": 5.25, "HISS": 4.96, "r²SCAN": 7.07}, {"member": "3.6 Å into the GaN from interface 1, the Ga face, (0001), of GaN under Al₀.₅Ga₀.₅N (at Ga126, which was bonded to four N)", "note": "In HSE06's charge +4, +3 and +2 a neighbouring N has moved into the vacant site and left its own, which makes another defect. So a level between such a charge and another joins two different defects. In HSE06 these atoms have left their sites in the clean stack, by up to 3.0 Å: in charge +4, N98. The energies and levels of such a charge include that rearrangement. In charge +4 and +3 the atoms ended in different forms in HSE06 and r²SCAN, so part of their difference is one of structure. ", "HSE06": 5.27, "HISS": 4.96, "r²SCAN": 7.09}, {"member": "1.0 Å into the GaN from interface 1, the Ga face, (0001), of GaN under Al₀.₅Ga₀.₅N (at Ga153, which was bonded to four N)", "note": "In HSE06's charge +3 and +2 a neighbouring N has moved into the vacant site and left its own, which makes another defect. So a level between such a charge and another joins two different defects. In HSE06 these atoms have left their sites in the clean stack, by up to 3.0 Å: in charge +3, N142. The energies and levels of such a charge include that rearrangement.", "HSE06": 5.35, "HISS": 5.01, "r²SCAN": 7.21}, {"member": "1.6 Å into the Al₀.₅Ga₀.₅N from interface 1, the Ga face, (0001), of GaN under Al₀.₅Ga₀.₅N (at Ga187, which was bonded to four N)", "note": "In HSE06's charge +3 and +2 a neighbouring N has moved into the vacant site and left its own, which makes another defect. So a level between such a charge and another joins two different defects.", "HSE06": 5.59, "HISS": 5.03, "r²SCAN": 7.47}, {"member": "4.1 Å into the Al₀.₅Ga₀.₅N from interface 1, the Ga face, (0001), of GaN under Al₀.₅Ga₀.₅N (at Ga224, which was bonded to four N)", "note": "In HSE06's charge +4, +3 and +2 a neighbouring N has moved into the vacant site and left its own, which makes another defect. So a level between such a charge and another joins two different defects. A cell of twice the area moves HSE06's energy of charge +4 by +0.16 eV, so the values aren't converged to better than that.", "HSE06": 5.78, "HISS": 5.19, "r²SCAN": 7.67}, {"member": "6.0 Å into the Al₀.₅Ga₀.₅N from interface 2, the N face, (000-1), of GaN against Al₀.₅Ga₀.₅N (at Ga251, which was bonded to four N)", "note": "Its own record counts from the other face of GaN, whose edge differs by +0.25 eV in HSE06. In r²SCAN charge −3 lies 0.33 eV lower, by its relaxation alone, once the defect has moved to a site nearby, which isn't counted here. In HSE06's charge +4, +3 and +2 a neighbouring N has moved into the vacant site and left its own, which makes another defect. So a level between such a charge and another joins two different defects. In HSE06 these atoms have left their sites in the clean stack, by up to 3.0 Å: in charge +4, N227. The energies and levels of such a charge include that rearrangement. In charge +3 the atoms ended in different forms in HSE06 and r²SCAN, so part of their difference is one of structure. A cell of twice the area moves HSE06's energy of charge +4 by +0.16 eV, so the values aren't converged to better than that.", "HSE06": 5.6, "HISS": 5.04, "r²SCAN": 7.53}], "agreement": {"margin": 0.05, "all methods": {"on_each_member's_sign": {"agree": 6, "disagree": 0}, "on_each_pair's_order": {"agree": 9, "disagree": 0, "too_close_to_tell": 6}}, "HISS against HSE06": {"on_each_member's_sign": {"agree": 6, "disagree": 0}, "on_each_pair's_order": {"agree": 9, "disagree": 0, "too_close_to_tell": 6}, "mean_difference": -0.442, "mean_absolute_difference_as_percent_of_the_mean_size": 8.1, "mean_absolute_difference_in_changes_between_members_as_percent_of_their_mean_size": 63.7}, "r²SCAN against HSE06": {"on_each_member's_sign": {"agree": 6, "disagree": 0}, "on_each_pair's_order": {"agree": 13, "disagree": 0, "too_close_to_tell": 2}, "mean_difference": 1.87, "mean_absolute_difference_as_percent_of_the_mean_size": 34.1, "mean_absolute_difference_in_changes_between_members_as_percent_of_their_mean_size": 20.1}}}, {"quantity": "the formation energy of charge +2, in eV, with atoms exchanged with their elements and the Fermi level at the valence edge of GaN", "methods_and_checks": ["Plane-wave PAW DFT, with waves that fade out about a cutoff of 510 eV and end at 561, the one k-point (¼, ¼, ¼) and 0.01 eV of Gaussian smearing. The meta-GGA r²SCAN and the screened hybrid HSE06 each relaxed all the atoms, at a fixed lattice. Each cell is a periodic stack of 200 to 350 atoms or so, and a charge's images are corrected for in a model of layered dielectrics. Each charge has the lowest form that a search found near that site with the charge kept at the defect. Where a level lies outside the stack's gap, one of its charges is only metastable, and may lie several eV over a form that gives its carrier to the bands. A layer's band edges are calculated apart, in the same functional on a k-mesh, and lined up by the potential at its inner atoms. They are the bulk material's, and lack a thin layer's confinement, though a monolayer's are those of the lone sheet. A crystal's have r²SCAN's shift from spin–orbit coupling, which nothing else has, and a glass's lie in the tails of its bands. Against 10 measured levels of dangling bonds at Si and SiC under SiO₂, HSE06 was 0.58 eV off on average (28% of the gap). That failed our check, as it did no better between like cases than predicting no change. On Si its +1/0 levels were on average 0.31 eV too low (28%), and its 0/−1 levels 0.13 eV too high (12%). On SiC those of a C adatom over a second-layer C, which may not be the measured centre, were 2.01 eV too high (62%). Against 46 measured levels of main-group defects in bulk crystals, placed in the middle of such stacks' channels, HSE06 gave a value for 43, and was 0.13 eV off on average (7% of the gap). That missed our marks, but beat predicting no change between like cases. Against 24 measured levels of transition metals placed likewise, HSE06 was 0.18 eV off on average (13% of the gap). That passed our check. Against 7 measured valence offsets of heterojunctions, HSE06 was 0.12 eV off on average (23% of their size). That missed our marks, but beat predicting no change between like cases. HSE06's isotropic hyperfine couplings were a median of 22% from 9 measured ones. That missed our marks, but beat predicting no change between like cases."], "members": [{"member": "6.2 Å into the GaN from interface 1, the Ga face, (0001), of GaN under Al₀.₅Ga₀.₅N (at Ga89, which was bonded to four N)", "note": "In HSE06's charge +4, +3 and +2 a neighbouring N has moved into the vacant site and left its own, which makes another defect. So a level between such a charge and another joins two different defects. In charge +4 and +3 the atoms ended in different forms in HSE06 and r²SCAN, so part of their difference is one of structure. ", "HSE06": 6.17, "HISS": 6.35, "r²SCAN": 7.42}, {"member": "3.6 Å into the GaN from interface 1, the Ga face, (0001), of GaN under Al₀.₅Ga₀.₅N (at Ga126, which was bonded to four N)", "note": "In HSE06's charge +4, +3 and +2 a neighbouring N has moved into the vacant site and left its own, which makes another defect. So a level between such a charge and another joins two different defects. In HSE06 these atoms have left their sites in the clean stack, by up to 3.0 Å: in charge +4, N98. The energies and levels of such a charge include that rearrangement. In charge +4 and +3 the atoms ended in different forms in HSE06 and r²SCAN, so part of their difference is one of structure. ", "HSE06": 6.2, "HISS": 6.36, "r²SCAN": 7.45}, {"member": "1.0 Å into the GaN from interface 1, the Ga face, (0001), of GaN under Al₀.₅Ga₀.₅N (at Ga153, which was bonded to four N)", "note": "In HSE06's charge +3 and +2 a neighbouring N has moved into the vacant site and left its own, which makes another defect. So a level between such a charge and another joins two different defects. In HSE06 these atoms have left their sites in the clean stack, by up to 3.0 Å: in charge +3, N142. The energies and levels of such a charge include that rearrangement.", "HSE06": 6.29, "HISS": 6.42, "r²SCAN": 7.56}, {"member": "1.6 Å into the Al₀.₅Ga₀.₅N from interface 1, the Ga face, (0001), of GaN under Al₀.₅Ga₀.₅N (at Ga187, which was bonded to four N)", "note": "In HSE06's charge +3 and +2 a neighbouring N has moved into the vacant site and left its own, which makes another defect. So a level between such a charge and another joins two different defects.", "HSE06": 6.53, "HISS": 6.31, "r²SCAN": 7.78}, {"member": "4.1 Å into the Al₀.₅Ga₀.₅N from interface 1, the Ga face, (0001), of GaN under Al₀.₅Ga₀.₅N (at Ga224, which was bonded to four N)", "note": "In HSE06's charge +4, +3 and +2 a neighbouring N has moved into the vacant site and left its own, which makes another defect. So a level between such a charge and another joins two different defects. A cell of twice the area moves HSE06's energy of charge +4 by +0.16 eV, so the values aren't converged to better than that.", "HSE06": 6.8, "HISS": 6.56, "r²SCAN": 8.07}, {"member": "6.0 Å into the Al₀.₅Ga₀.₅N from interface 2, the N face, (000-1), of GaN against Al₀.₅Ga₀.₅N (at Ga251, which was bonded to four N)", "note": "Its own record counts from the other face of GaN, whose edge differs by +0.25 eV in HSE06. In r²SCAN charge −3 lies 0.33 eV lower, by its relaxation alone, once the defect has moved to a site nearby, which isn't counted here. In HSE06's charge +4, +3 and +2 a neighbouring N has moved into the vacant site and left its own, which makes another defect. So a level between such a charge and another joins two different defects. In HSE06 these atoms have left their sites in the clean stack, by up to 3.0 Å: in charge +4, N227. The energies and levels of such a charge include that rearrangement. In charge +3 the atoms ended in different forms in HSE06 and r²SCAN, so part of their difference is one of structure. A cell of twice the area moves HSE06's energy of charge +4 by +0.16 eV, so the values aren't converged to better than that.", "HSE06": 6.69, "HISS": 6.46, "r²SCAN": 7.97}], "agreement": {"margin": 0.05, "all methods": {"on_each_member's_sign": {"agree": 6, "disagree": 0}, "on_each_pair's_order": {"agree": 10, "disagree": 1, "too_close_to_tell": 4}}, "HISS against HSE06": {"on_each_member's_sign": {"agree": 6, "disagree": 0}, "on_each_pair's_order": {"agree": 10, "disagree": 1, "too_close_to_tell": 4}, "mean_difference": -0.0367, "mean_absolute_difference_as_percent_of_the_mean_size": 3.0, "mean_absolute_difference_in_changes_between_members_as_percent_of_their_mean_size": 74.5}, "r²SCAN against HSE06": {"on_each_member's_sign": {"agree": 6, "disagree": 0}, "on_each_pair's_order": {"agree": 14, "disagree": 0, "too_close_to_tell": 1}, "mean_difference": 1.26, "mean_absolute_difference_as_percent_of_the_mean_size": 19.6, "mean_absolute_difference_in_changes_between_members_as_percent_of_their_mean_size": 4.7}}}, {"quantity": "the formation energy of charge +1, in eV, with atoms exchanged with their elements and the Fermi level at the valence edge of GaN", "methods_and_checks": ["Plane-wave PAW DFT, with waves that fade out about a cutoff of 510 eV and end at 561, the one k-point (¼, ¼, ¼) and 0.01 eV of Gaussian smearing. The meta-GGA r²SCAN and the screened hybrid HSE06 each relaxed all the atoms, at a fixed lattice. Each cell is a periodic stack of 200 to 350 atoms or so, and a charge's images are corrected for in a model of layered dielectrics. Each charge has the lowest form that a search found near that site with the charge kept at the defect. Where a level lies outside the stack's gap, one of its charges is only metastable, and may lie several eV over a form that gives its carrier to the bands. A layer's band edges are calculated apart, in the same functional on a k-mesh, and lined up by the potential at its inner atoms. They are the bulk material's, and lack a thin layer's confinement, though a monolayer's are those of the lone sheet. A crystal's have r²SCAN's shift from spin–orbit coupling, which nothing else has, and a glass's lie in the tails of its bands. Against 10 measured levels of dangling bonds at Si and SiC under SiO₂, HSE06 was 0.58 eV off on average (28% of the gap). That failed our check, as it did no better between like cases than predicting no change. On Si its +1/0 levels were on average 0.31 eV too low (28%), and its 0/−1 levels 0.13 eV too high (12%). On SiC those of a C adatom over a second-layer C, which may not be the measured centre, were 2.01 eV too high (62%). Against 46 measured levels of main-group defects in bulk crystals, placed in the middle of such stacks' channels, HSE06 gave a value for 43, and was 0.13 eV off on average (7% of the gap). That missed our marks, but beat predicting no change between like cases. Against 24 measured levels of transition metals placed likewise, HSE06 was 0.18 eV off on average (13% of the gap). That passed our check. Against 7 measured valence offsets of heterojunctions, HSE06 was 0.12 eV off on average (23% of their size). That missed our marks, but beat predicting no change between like cases. HSE06's isotropic hyperfine couplings were a median of 22% from 9 measured ones. That missed our marks, but beat predicting no change between like cases."], "members": [{"member": "6.2 Å into the GaN from interface 1, the Ga face, (0001), of GaN under Al₀.₅Ga₀.₅N (at Ga89, which was bonded to four N)", "note": "In HSE06's charge +4, +3 and +2 a neighbouring N has moved into the vacant site and left its own, which makes another defect. So a level between such a charge and another joins two different defects. In charge +4 and +3 the atoms ended in different forms in HSE06 and r²SCAN, so part of their difference is one of structure. ", "HSE06": 7.15, "HISS": 6.71, "r²SCAN": 7.4}, {"member": "3.6 Å into the GaN from interface 1, the Ga face, (0001), of GaN under Al₀.₅Ga₀.₅N (at Ga126, which was bonded to four N)", "note": "In HSE06's charge +4, +3 and +2 a neighbouring N has moved into the vacant site and left its own, which makes another defect. So a level between such a charge and another joins two different defects. In HSE06 these atoms have left their sites in the clean stack, by up to 3.0 Å: in charge +4, N98. The energies and levels of such a charge include that rearrangement. In charge +4 and +3 the atoms ended in different forms in HSE06 and r²SCAN, so part of their difference is one of structure. ", "HSE06": 7.14, "HISS": 6.69, "r²SCAN": 7.39}, {"member": "1.0 Å into the GaN from interface 1, the Ga face, (0001), of GaN under Al₀.₅Ga₀.₅N (at Ga153, which was bonded to four N)", "note": "In HSE06's charge +3 and +2 a neighbouring N has moved into the vacant site and left its own, which makes another defect. So a level between such a charge and another joins two different defects. In HSE06 these atoms have left their sites in the clean stack, by up to 3.0 Å: in charge +3, N142. The energies and levels of such a charge include that rearrangement.", "HSE06": 7.14, "HISS": 6.69, "r²SCAN": 7.39}, {"member": "1.6 Å into the Al₀.₅Ga₀.₅N from interface 1, the Ga face, (0001), of GaN under Al₀.₅Ga₀.₅N (at Ga187, which was bonded to four N)", "note": "In HSE06's charge +3 and +2 a neighbouring N has moved into the vacant site and left its own, which makes another defect. So a level between such a charge and another joins two different defects.", "HSE06": 7.14, "HISS": 6.67, "r²SCAN": 7.4}, {"member": "4.1 Å into the Al₀.₅Ga₀.₅N from interface 1, the Ga face, (0001), of GaN under Al₀.₅Ga₀.₅N (at Ga224, which was bonded to four N)", "note": "In HSE06's charge +4, +3 and +2 a neighbouring N has moved into the vacant site and left its own, which makes another defect. So a level between such a charge and another joins two different defects. A cell of twice the area moves HSE06's energy of charge +4 by +0.16 eV, so the values aren't converged to better than that.", "HSE06": 7.16, "HISS": 6.68, "r²SCAN": 7.44}, {"member": "6.0 Å into the Al₀.₅Ga₀.₅N from interface 2, the N face, (000-1), of GaN against Al₀.₅Ga₀.₅N (at Ga251, which was bonded to four N)", "note": "Its own record counts from the other face of GaN, whose edge differs by +0.25 eV in HSE06. In r²SCAN charge −3 lies 0.33 eV lower, by its relaxation alone, once the defect has moved to a site nearby, which isn't counted here. In HSE06's charge +4, +3 and +2 a neighbouring N has moved into the vacant site and left its own, which makes another defect. So a level between such a charge and another joins two different defects. In HSE06 these atoms have left their sites in the clean stack, by up to 3.0 Å: in charge +4, N227. The energies and levels of such a charge include that rearrangement. In charge +3 the atoms ended in different forms in HSE06 and r²SCAN, so part of their difference is one of structure. A cell of twice the area moves HSE06's energy of charge +4 by +0.16 eV, so the values aren't converged to better than that.", "HSE06": 7.1, "HISS": 6.63, "r²SCAN": 7.39}], "agreement": {"margin": 0.05, "all methods": {"on_each_member's_sign": {"agree": 6, "disagree": 0}, "on_each_pair's_order": {"agree": 0, "disagree": 0, "too_close_to_tell": 15}}, "HISS against HSE06": {"on_each_member's_sign": {"agree": 6, "disagree": 0}, "on_each_pair's_order": {"agree": 0, "disagree": 0, "too_close_to_tell": 15}, "mean_difference": -0.46, "mean_absolute_difference_as_percent_of_the_mean_size": 6.4, "mean_absolute_difference_in_changes_between_members_as_percent_of_their_mean_size": null}, "r²SCAN against HSE06": {"on_each_member's_sign": {"agree": 6, "disagree": 0}, "on_each_pair's_order": {"agree": 0, "disagree": 0, "too_close_to_tell": 15}, "mean_difference": 0.263, "mean_absolute_difference_as_percent_of_the_mean_size": 3.7, "mean_absolute_difference_in_changes_between_members_as_percent_of_their_mean_size": null}}}, {"quantity": "the formation energy of charge 0, in eV, with atoms exchanged with their elements", "methods_and_checks": ["Plane-wave PAW DFT, with waves that fade out about a cutoff of 510 eV and end at 561, the one k-point (¼, ¼, ¼) and 0.01 eV of Gaussian smearing. The meta-GGA r²SCAN and the screened hybrid HSE06 each relaxed all the atoms, at a fixed lattice. Each cell is a periodic stack of 200 to 350 atoms or so, and a charge's images are corrected for in a model of layered dielectrics. Each charge has the lowest form that a search found near that site with the charge kept at the defect. Where a level lies outside the stack's gap, one of its charges is only metastable, and may lie several eV over a form that gives its carrier to the bands. A layer's band edges are calculated apart, in the same functional on a k-mesh, and lined up by the potential at its inner atoms. They are the bulk material's, and lack a thin layer's confinement, though a monolayer's are those of the lone sheet. A crystal's have r²SCAN's shift from spin–orbit coupling, which nothing else has, and a glass's lie in the tails of its bands. Against 10 measured levels of dangling bonds at Si and SiC under SiO₂, HSE06 was 0.58 eV off on average (28% of the gap). That failed our check, as it did no better between like cases than predicting no change. On Si its +1/0 levels were on average 0.31 eV too low (28%), and its 0/−1 levels 0.13 eV too high (12%). On SiC those of a C adatom over a second-layer C, which may not be the measured centre, were 2.01 eV too high (62%). Against 46 measured levels of main-group defects in bulk crystals, placed in the middle of such stacks' channels, HSE06 gave a value for 43, and was 0.13 eV off on average (7% of the gap). That missed our marks, but beat predicting no change between like cases. Against 24 measured levels of transition metals placed likewise, HSE06 was 0.18 eV off on average (13% of the gap). That passed our check. Against 7 measured valence offsets of heterojunctions, HSE06 was 0.12 eV off on average (23% of their size). That missed our marks, but beat predicting no change between like cases. HSE06's isotropic hyperfine couplings were a median of 22% from 9 measured ones. That missed our marks, but beat predicting no change between like cases."], "members": [{"member": "6.2 Å into the GaN from interface 1, the Ga face, (0001), of GaN under Al₀.₅Ga₀.₅N (at Ga89, which was bonded to four N)", "note": "In HSE06's charge +4, +3 and +2 a neighbouring N has moved into the vacant site and left its own, which makes another defect. So a level between such a charge and another joins two different defects. In charge +4 and +3 the atoms ended in different forms in HSE06 and r²SCAN, so part of their difference is one of structure. ", "HSE06": 7.85, "HISS": 7.98, "r²SCAN": 7.45}, {"member": "3.6 Å into the GaN from interface 1, the Ga face, (0001), of GaN under Al₀.₅Ga₀.₅N (at Ga126, which was bonded to four N)", "note": "In HSE06's charge +4, +3 and +2 a neighbouring N has moved into the vacant site and left its own, which makes another defect. So a level between such a charge and another joins two different defects. In HSE06 these atoms have left their sites in the clean stack, by up to 3.0 Å: in charge +4, N98. The energies and levels of such a charge include that rearrangement. In charge +4 and +3 the atoms ended in different forms in HSE06 and r²SCAN, so part of their difference is one of structure. ", "HSE06": 7.83, "HISS": 7.96, "r²SCAN": 7.44}, {"member": "1.0 Å into the GaN from interface 1, the Ga face, (0001), of GaN under Al₀.₅Ga₀.₅N (at Ga153, which was bonded to four N)", "note": "In HSE06's charge +3 and +2 a neighbouring N has moved into the vacant site and left its own, which makes another defect. So a level between such a charge and another joins two different defects. In HSE06 these atoms have left their sites in the clean stack, by up to 3.0 Å: in charge +3, N142. The energies and levels of such a charge include that rearrangement.", "HSE06": 7.8, "HISS": 7.94, "r²SCAN": 7.4}, {"member": "1.6 Å into the Al₀.₅Ga₀.₅N from interface 1, the Ga face, (0001), of GaN under Al₀.₅Ga₀.₅N (at Ga187, which was bonded to four N)", "note": "In HSE06's charge +3 and +2 a neighbouring N has moved into the vacant site and left its own, which makes another defect. So a level between such a charge and another joins two different defects.", "HSE06": 7.77, "HISS": 8.03, "r²SCAN": 7.36}, {"member": "4.1 Å into the Al₀.₅Ga₀.₅N from interface 1, the Ga face, (0001), of GaN under Al₀.₅Ga₀.₅N (at Ga224, which was bonded to four N)", "note": "In HSE06's charge +4, +3 and +2 a neighbouring N has moved into the vacant site and left its own, which makes another defect. So a level between such a charge and another joins two different defects. A cell of twice the area moves HSE06's energy of charge +4 by +0.16 eV, so the values aren't converged to better than that.", "HSE06": 7.82, "HISS": 8.08, "r²SCAN": 7.42}, {"member": "6.0 Å into the Al₀.₅Ga₀.₅N from interface 2, the N face, (000-1), of GaN against Al₀.₅Ga₀.₅N (at Ga251, which was bonded to four N)", "note": "Its own record counts from the other face of GaN, whose edge differs by +0.25 eV in HSE06. In r²SCAN charge −3 lies 0.33 eV lower, by its relaxation alone, once the defect has moved to a site nearby, which isn't counted here. In HSE06's charge +4, +3 and +2 a neighbouring N has moved into the vacant site and left its own, which makes another defect. So a level between such a charge and another joins two different defects. In HSE06 these atoms have left their sites in the clean stack, by up to 3.0 Å: in charge +4, N227. The energies and levels of such a charge include that rearrangement. In charge +3 the atoms ended in different forms in HSE06 and r²SCAN, so part of their difference is one of structure. A cell of twice the area moves HSE06's energy of charge +4 by +0.16 eV, so the values aren't converged to better than that.", "HSE06": 7.82, "HISS": 8.07, "r²SCAN": 7.42}], "agreement": {"margin": 0.05, "all methods": {"on_each_member's_sign": {"agree": 6, "disagree": 0}, "on_each_pair's_order": {"agree": 0, "disagree": 1, "too_close_to_tell": 14}}, "HISS against HSE06": {"on_each_member's_sign": {"agree": 6, "disagree": 0}, "on_each_pair's_order": {"agree": 0, "disagree": 1, "too_close_to_tell": 14}, "mean_difference": 0.195, "mean_absolute_difference_as_percent_of_the_mean_size": 2.5, "mean_absolute_difference_in_changes_between_members_as_percent_of_their_mean_size": null}, "r²SCAN against HSE06": {"on_each_member's_sign": {"agree": 6, "disagree": 0}, "on_each_pair's_order": {"agree": 2, "disagree": 0, "too_close_to_tell": 13}, "mean_difference": -0.4, "mean_absolute_difference_as_percent_of_the_mean_size": 5.1, "mean_absolute_difference_in_changes_between_members_as_percent_of_their_mean_size": null}}}, {"quantity": "the formation energy of charge −1, in eV, with atoms exchanged with their elements and the Fermi level at the valence edge of GaN", "methods_and_checks": ["Plane-wave PAW DFT, with waves that fade out about a cutoff of 510 eV and end at 561, the one k-point (¼, ¼, ¼) and 0.01 eV of Gaussian smearing. The meta-GGA r²SCAN and the screened hybrid HSE06 each relaxed all the atoms, at a fixed lattice. Each cell is a periodic stack of 200 to 350 atoms or so, and a charge's images are corrected for in a model of layered dielectrics. Each charge has the lowest form that a search found near that site with the charge kept at the defect. Where a level lies outside the stack's gap, one of its charges is only metastable, and may lie several eV over a form that gives its carrier to the bands. A layer's band edges are calculated apart, in the same functional on a k-mesh, and lined up by the potential at its inner atoms. They are the bulk material's, and lack a thin layer's confinement, though a monolayer's are those of the lone sheet. A crystal's have r²SCAN's shift from spin–orbit coupling, which nothing else has, and a glass's lie in the tails of its bands. Against 10 measured levels of dangling bonds at Si and SiC under SiO₂, HSE06 was 0.58 eV off on average (28% of the gap). That failed our check, as it did no better between like cases than predicting no change. On Si its +1/0 levels were on average 0.31 eV too low (28%), and its 0/−1 levels 0.13 eV too high (12%). On SiC those of a C adatom over a second-layer C, which may not be the measured centre, were 2.01 eV too high (62%). Against 46 measured levels of main-group defects in bulk crystals, placed in the middle of such stacks' channels, HSE06 gave a value for 43, and was 0.13 eV off on average (7% of the gap). That missed our marks, but beat predicting no change between like cases. Against 24 measured levels of transition metals placed likewise, HSE06 was 0.18 eV off on average (13% of the gap). That passed our check. Against 7 measured valence offsets of heterojunctions, HSE06 was 0.12 eV off on average (23% of their size). That missed our marks, but beat predicting no change between like cases. HSE06's isotropic hyperfine couplings were a median of 22% from 9 measured ones. That missed our marks, but beat predicting no change between like cases."], "members": [{"member": "6.2 Å into the GaN from interface 1, the Ga face, (0001), of GaN under Al₀.₅Ga₀.₅N (at Ga89, which was bonded to four N)", "note": "In HSE06's charge +4, +3 and +2 a neighbouring N has moved into the vacant site and left its own, which makes another defect. So a level between such a charge and another joins two different defects. In charge +4 and +3 the atoms ended in different forms in HSE06 and r²SCAN, so part of their difference is one of structure. ", "HSE06": 9.24, "HISS": 9.78, "r²SCAN": 8.39}, {"member": "3.6 Å into the GaN from interface 1, the Ga face, (0001), of GaN under Al₀.₅Ga₀.₅N (at Ga126, which was bonded to four N)", "note": "In HSE06's charge +4, +3 and +2 a neighbouring N has moved into the vacant site and left its own, which makes another defect. So a level between such a charge and another joins two different defects. In HSE06 these atoms have left their sites in the clean stack, by up to 3.0 Å: in charge +4, N98. The energies and levels of such a charge include that rearrangement. In charge +4 and +3 the atoms ended in different forms in HSE06 and r²SCAN, so part of their difference is one of structure. ", "HSE06": 9.22, "HISS": 9.77, "r²SCAN": 8.37}, {"member": "1.0 Å into the GaN from interface 1, the Ga face, (0001), of GaN under Al₀.₅Ga₀.₅N (at Ga153, which was bonded to four N)", "note": "In HSE06's charge +3 and +2 a neighbouring N has moved into the vacant site and left its own, which makes another defect. So a level between such a charge and another joins two different defects. In HSE06 these atoms have left their sites in the clean stack, by up to 3.0 Å: in charge +3, N142. The energies and levels of such a charge include that rearrangement.", "HSE06": 9.16, "HISS": 9.72, "r²SCAN": 8.31}, {"member": "1.6 Å into the Al₀.₅Ga₀.₅N from interface 1, the Ga face, (0001), of GaN under Al₀.₅Ga₀.₅N (at Ga187, which was bonded to four N)", "note": "In HSE06's charge +3 and +2 a neighbouring N has moved into the vacant site and left its own, which makes another defect. So a level between such a charge and another joins two different defects.", "HSE06": 9.13, "HISS": 9.71, "r²SCAN": 8.25}, {"member": "4.1 Å into the Al₀.₅Ga₀.₅N from interface 1, the Ga face, (0001), of GaN under Al₀.₅Ga₀.₅N (at Ga224, which was bonded to four N)", "note": "In HSE06's charge +4, +3 and +2 a neighbouring N has moved into the vacant site and left its own, which makes another defect. So a level between such a charge and another joins two different defects. A cell of twice the area moves HSE06's energy of charge +4 by +0.16 eV, so the values aren't converged to better than that.", "HSE06": 9.2, "HISS": 9.75, "r²SCAN": 8.32}, {"member": "6.0 Å into the Al₀.₅Ga₀.₅N from interface 2, the N face, (000-1), of GaN against Al₀.₅Ga₀.₅N (at Ga251, which was bonded to four N)", "note": "Its own record counts from the other face of GaN, whose edge differs by +0.25 eV in HSE06. In r²SCAN charge −3 lies 0.33 eV lower, by its relaxation alone, once the defect has moved to a site nearby, which isn't counted here. In HSE06's charge +4, +3 and +2 a neighbouring N has moved into the vacant site and left its own, which makes another defect. So a level between such a charge and another joins two different defects. In HSE06 these atoms have left their sites in the clean stack, by up to 3.0 Å: in charge +4, N227. The energies and levels of such a charge include that rearrangement. In charge +3 the atoms ended in different forms in HSE06 and r²SCAN, so part of their difference is one of structure. A cell of twice the area moves HSE06's energy of charge +4 by +0.16 eV, so the values aren't converged to better than that.", "HSE06": 9.25, "HISS": 9.8, "r²SCAN": 8.37}], "agreement": {"margin": 0.05, "all methods": {"on_each_member's_sign": {"agree": 6, "disagree": 0}, "on_each_pair's_order": {"agree": 5, "disagree": 0, "too_close_to_tell": 10}}, "HISS against HSE06": {"on_each_member's_sign": {"agree": 6, "disagree": 0}, "on_each_pair's_order": {"agree": 5, "disagree": 0, "too_close_to_tell": 10}, "mean_difference": 0.555, "mean_absolute_difference_as_percent_of_the_mean_size": 6.0, "mean_absolute_difference_in_changes_between_members_as_percent_of_their_mean_size": 26.7}, "r²SCAN against HSE06": {"on_each_member's_sign": {"agree": 6, "disagree": 0}, "on_each_pair's_order": {"agree": 7, "disagree": 0, "too_close_to_tell": 8}, "mean_difference": -0.865, "mean_absolute_difference_as_percent_of_the_mean_size": 9.4, "mean_absolute_difference_in_changes_between_members_as_percent_of_their_mean_size": 31.4}}}, {"quantity": "the formation energy of charge −2, in eV, with atoms exchanged with their elements and the Fermi level at the valence edge of GaN", "methods_and_checks": ["Plane-wave PAW DFT, with waves that fade out about a cutoff of 510 eV and end at 561, the one k-point (¼, ¼, ¼) and 0.01 eV of Gaussian smearing. The meta-GGA r²SCAN and the screened hybrid HSE06 each relaxed all the atoms, at a fixed lattice. Each cell is a periodic stack of 200 to 350 atoms or so, and a charge's images are corrected for in a model of layered dielectrics. Each charge has the lowest form that a search found near that site with the charge kept at the defect. Where a level lies outside the stack's gap, one of its charges is only metastable, and may lie several eV over a form that gives its carrier to the bands. A layer's band edges are calculated apart, in the same functional on a k-mesh, and lined up by the potential at its inner atoms. They are the bulk material's, and lack a thin layer's confinement, though a monolayer's are those of the lone sheet. A crystal's have r²SCAN's shift from spin–orbit coupling, which nothing else has, and a glass's lie in the tails of its bands. Against 10 measured levels of dangling bonds at Si and SiC under SiO₂, HSE06 was 0.58 eV off on average (28% of the gap). That failed our check, as it did no better between like cases than predicting no change. On Si its +1/0 levels were on average 0.31 eV too low (28%), and its 0/−1 levels 0.13 eV too high (12%). On SiC those of a C adatom over a second-layer C, which may not be the measured centre, were 2.01 eV too high (62%). Against 46 measured levels of main-group defects in bulk crystals, placed in the middle of such stacks' channels, HSE06 gave a value for 43, and was 0.13 eV off on average (7% of the gap). That missed our marks, but beat predicting no change between like cases. Against 24 measured levels of transition metals placed likewise, HSE06 was 0.18 eV off on average (13% of the gap). That passed our check. Against 7 measured valence offsets of heterojunctions, HSE06 was 0.12 eV off on average (23% of their size). That missed our marks, but beat predicting no change between like cases. HSE06's isotropic hyperfine couplings were a median of 22% from 9 measured ones. That missed our marks, but beat predicting no change between like cases."], "members": [{"member": "6.2 Å into the GaN from interface 1, the Ga face, (0001), of GaN under Al₀.₅Ga₀.₅N (at Ga89, which was bonded to four N)", "note": "In HSE06's charge +4, +3 and +2 a neighbouring N has moved into the vacant site and left its own, which makes another defect. So a level between such a charge and another joins two different defects. In charge +4 and +3 the atoms ended in different forms in HSE06 and r²SCAN, so part of their difference is one of structure. ", "HSE06": 11.06, "HISS": 12.06, "r²SCAN": 9.73}, {"member": "3.6 Å into the GaN from interface 1, the Ga face, (0001), of GaN under Al₀.₅Ga₀.₅N (at Ga126, which was bonded to four N)", "note": "In HSE06's charge +4, +3 and +2 a neighbouring N has moved into the vacant site and left its own, which makes another defect. So a level between such a charge and another joins two different defects. In HSE06 these atoms have left their sites in the clean stack, by up to 3.0 Å: in charge +4, N98. The energies and levels of such a charge include that rearrangement. In charge +4 and +3 the atoms ended in different forms in HSE06 and r²SCAN, so part of their difference is one of structure. ", "HSE06": 11.03, "HISS": 12.04, "r²SCAN": 9.7}, {"member": "1.0 Å into the GaN from interface 1, the Ga face, (0001), of GaN under Al₀.₅Ga₀.₅N (at Ga153, which was bonded to four N)", "note": "In HSE06's charge +3 and +2 a neighbouring N has moved into the vacant site and left its own, which makes another defect. So a level between such a charge and another joins two different defects. In HSE06 these atoms have left their sites in the clean stack, by up to 3.0 Å: in charge +3, N142. The energies and levels of such a charge include that rearrangement.", "HSE06": 10.97, "HISS": 12.0, "r²SCAN": 9.63}, {"member": "1.6 Å into the Al₀.₅Ga₀.₅N from interface 1, the Ga face, (0001), of GaN under Al₀.₅Ga₀.₅N (at Ga187, which was bonded to four N)", "note": "In HSE06's charge +3 and +2 a neighbouring N has moved into the vacant site and left its own, which makes another defect. So a level between such a charge and another joins two different defects.", "HSE06": 10.87, "HISS": 11.89, "r²SCAN": 9.54}, {"member": "4.1 Å into the Al₀.₅Ga₀.₅N from interface 1, the Ga face, (0001), of GaN under Al₀.₅Ga₀.₅N (at Ga224, which was bonded to four N)", "note": "In HSE06's charge +4, +3 and +2 a neighbouring N has moved into the vacant site and left its own, which makes another defect. So a level between such a charge and another joins two different defects. A cell of twice the area moves HSE06's energy of charge +4 by +0.16 eV, so the values aren't converged to better than that.", "HSE06": 10.98, "HISS": 11.98, "r²SCAN": 9.64}, {"member": "6.0 Å into the Al₀.₅Ga₀.₅N from interface 2, the N face, (000-1), of GaN against Al₀.₅Ga₀.₅N (at Ga251, which was bonded to four N)", "note": "Its own record counts from the other face of GaN, whose edge differs by +0.25 eV in HSE06. In r²SCAN charge −3 lies 0.33 eV lower, by its relaxation alone, once the defect has moved to a site nearby, which isn't counted here. In HSE06's charge +4, +3 and +2 a neighbouring N has moved into the vacant site and left its own, which makes another defect. So a level between such a charge and another joins two different defects. In HSE06 these atoms have left their sites in the clean stack, by up to 3.0 Å: in charge +4, N227. The energies and levels of such a charge include that rearrangement. In charge +3 the atoms ended in different forms in HSE06 and r²SCAN, so part of their difference is one of structure. A cell of twice the area moves HSE06's energy of charge +4 by +0.16 eV, so the values aren't converged to better than that.", "HSE06": 11.08, "HISS": 12.06, "r²SCAN": 9.74}], "agreement": {"margin": 0.05, "all methods": {"on_each_member's_sign": {"agree": 6, "disagree": 0}, "on_each_pair's_order": {"agree": 9, "disagree": 0, "too_close_to_tell": 6}}, "HISS against HSE06": {"on_each_member's_sign": {"agree": 6, "disagree": 0}, "on_each_pair's_order": {"agree": 9, "disagree": 0, "too_close_to_tell": 6}, "mean_difference": 1.01, "mean_absolute_difference_as_percent_of_the_mean_size": 9.2, "mean_absolute_difference_in_changes_between_members_as_percent_of_their_mean_size": 23.4}, "r²SCAN against HSE06": {"on_each_member's_sign": {"agree": 6, "disagree": 0}, "on_each_pair's_order": {"agree": 10, "disagree": 0, "too_close_to_tell": 5}, "mean_difference": -1.33, "mean_absolute_difference_as_percent_of_the_mean_size": 12.1, "mean_absolute_difference_in_changes_between_members_as_percent_of_their_mean_size": 6.6}}}, {"quantity": "the formation energy of charge −3, in eV, with atoms exchanged with their elements and the Fermi level at the valence edge of GaN", "methods_and_checks": ["Plane-wave PAW DFT, with waves that fade out about a cutoff of 510 eV and end at 561, the one k-point (¼, ¼, ¼) and 0.01 eV of Gaussian smearing. The meta-GGA r²SCAN and the screened hybrid HSE06 each relaxed all the atoms, at a fixed lattice. Each cell is a periodic stack of 200 to 350 atoms or so, and a charge's images are corrected for in a model of layered dielectrics. Each charge has the lowest form that a search found near that site with the charge kept at the defect. Where a level lies outside the stack's gap, one of its charges is only metastable, and may lie several eV over a form that gives its carrier to the bands. A layer's band edges are calculated apart, in the same functional on a k-mesh, and lined up by the potential at its inner atoms. They are the bulk material's, and lack a thin layer's confinement, though a monolayer's are those of the lone sheet. A crystal's have r²SCAN's shift from spin–orbit coupling, which nothing else has, and a glass's lie in the tails of its bands. Against 10 measured levels of dangling bonds at Si and SiC under SiO₂, HSE06 was 0.58 eV off on average (28% of the gap). That failed our check, as it did no better between like cases than predicting no change. On Si its +1/0 levels were on average 0.31 eV too low (28%), and its 0/−1 levels 0.13 eV too high (12%). On SiC those of a C adatom over a second-layer C, which may not be the measured centre, were 2.01 eV too high (62%). Against 46 measured levels of main-group defects in bulk crystals, placed in the middle of such stacks' channels, HSE06 gave a value for 43, and was 0.13 eV off on average (7% of the gap). That missed our marks, but beat predicting no change between like cases. Against 24 measured levels of transition metals placed likewise, HSE06 was 0.18 eV off on average (13% of the gap). That passed our check. Against 7 measured valence offsets of heterojunctions, HSE06 was 0.12 eV off on average (23% of their size). That missed our marks, but beat predicting no change between like cases. HSE06's isotropic hyperfine couplings were a median of 22% from 9 measured ones. That missed our marks, but beat predicting no change between like cases."], "members": [{"member": "6.2 Å into the GaN from interface 1, the Ga face, (0001), of GaN under Al₀.₅Ga₀.₅N (at Ga89, which was bonded to four N)", "note": "In HSE06's charge +4, +3 and +2 a neighbouring N has moved into the vacant site and left its own, which makes another defect. So a level between such a charge and another joins two different defects. In charge +4 and +3 the atoms ended in different forms in HSE06 and r²SCAN, so part of their difference is one of structure. ", "HSE06": 13.29, "HISS": 14.76, "r²SCAN": 11.49}, {"member": "3.6 Å into the GaN from interface 1, the Ga face, (0001), of GaN under Al₀.₅Ga₀.₅N (at Ga126, which was bonded to four N)", "note": "In HSE06's charge +4, +3 and +2 a neighbouring N has moved into the vacant site and left its own, which makes another defect. So a level between such a charge and another joins two different defects. In HSE06 these atoms have left their sites in the clean stack, by up to 3.0 Å: in charge +4, N98. The energies and levels of such a charge include that rearrangement. In charge +4 and +3 the atoms ended in different forms in HSE06 and r²SCAN, so part of their difference is one of structure. ", "HSE06": 13.24, "HISS": 14.74, "r²SCAN": 11.44}, {"member": "1.0 Å into the GaN from interface 1, the Ga face, (0001), of GaN under Al₀.₅Ga₀.₅N (at Ga153, which was bonded to four N)", "note": "In HSE06's charge +3 and +2 a neighbouring N has moved into the vacant site and left its own, which makes another defect. So a level between such a charge and another joins two different defects. In HSE06 these atoms have left their sites in the clean stack, by up to 3.0 Å: in charge +3, N142. The energies and levels of such a charge include that rearrangement.", "HSE06": 13.19, "HISS": 14.71, "r²SCAN": 11.37}, {"member": "1.6 Å into the Al₀.₅Ga₀.₅N from interface 1, the Ga face, (0001), of GaN under Al₀.₅Ga₀.₅N (at Ga187, which was bonded to four N)", "note": "In HSE06's charge +3 and +2 a neighbouring N has moved into the vacant site and left its own, which makes another defect. So a level between such a charge and another joins two different defects.", "HSE06": 13.03, "HISS": 14.55, "r²SCAN": 11.21}, {"member": "4.1 Å into the Al₀.₅Ga₀.₅N from interface 1, the Ga face, (0001), of GaN under Al₀.₅Ga₀.₅N (at Ga224, which was bonded to four N)", "note": "In HSE06's charge +4, +3 and +2 a neighbouring N has moved into the vacant site and left its own, which makes another defect. So a level between such a charge and another joins two different defects. A cell of twice the area moves HSE06's energy of charge +4 by +0.16 eV, so the values aren't converged to better than that.", "HSE06": 13.11, "HISS": 14.61, "r²SCAN": 11.29}, {"member": "6.0 Å into the Al₀.₅Ga₀.₅N from interface 2, the N face, (000-1), of GaN against Al₀.₅Ga₀.₅N (at Ga251, which was bonded to four N)", "note": "Its own record counts from the other face of GaN, whose edge differs by +0.25 eV in HSE06. In r²SCAN charge −3 lies 0.33 eV lower, by its relaxation alone, once the defect has moved to a site nearby, which isn't counted here. In HSE06's charge +4, +3 and +2 a neighbouring N has moved into the vacant site and left its own, which makes another defect. So a level between such a charge and another joins two different defects. In HSE06 these atoms have left their sites in the clean stack, by up to 3.0 Å: in charge +4, N227. The energies and levels of such a charge include that rearrangement. In charge +3 the atoms ended in different forms in HSE06 and r²SCAN, so part of their difference is one of structure. A cell of twice the area moves HSE06's energy of charge +4 by +0.16 eV, so the values aren't converged to better than that.", "HSE06": 13.28, "HISS": 14.76, "r²SCAN": 11.45}], "agreement": {"margin": 0.05, "all methods": {"on_each_member's_sign": {"agree": 6, "disagree": 0}, "on_each_pair's_order": {"agree": 9, "disagree": 0, "too_close_to_tell": 6}}, "HISS against HSE06": {"on_each_member's_sign": {"agree": 6, "disagree": 0}, "on_each_pair's_order": {"agree": 9, "disagree": 0, "too_close_to_tell": 6}, "mean_difference": 1.5, "mean_absolute_difference_as_percent_of_the_mean_size": 11.4, "mean_absolute_difference_in_changes_between_members_as_percent_of_their_mean_size": 19.9}, "r²SCAN against HSE06": {"on_each_member's_sign": {"agree": 6, "disagree": 0}, "on_each_pair's_order": {"agree": 11, "disagree": 0, "too_close_to_tell": 4}, "mean_difference": -1.81, "mean_absolute_difference_as_percent_of_the_mean_size": 13.8, "mean_absolute_difference_in_changes_between_members_as_percent_of_their_mean_size": 11.3}}}]}